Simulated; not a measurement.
{"material": "Mg in Ta at 850 K", "family": "solutes at the grain boundaries of liners, plugs and other chip metals", "design": {"metal": "Ta", "solute": "Mg", "kelvin": 850}, "subject": "A solute's segregation to high-angle grain boundaries of a metal", "method": "The DFT code: r²SCAN with PAW at 420 eV and Gaussian smearing of 0.2 eV, extrapolated to none, with spin where the host is Co, and a starting spin on solutes that may keep one. One solute lies in a crystal of 96 to 128 atoms, or at one of three high-angle boundaries in a periodic bicrystal of 80 to 112. The learned potential PET-OMat (or PET-MAD, for Ti, and for O and F in Co, Mo and W) picks up to four sites at each, and DFT relaxes them. The boundaries' widths, the harmonic vibrations and the thermal expansion come from such a potential. White and Coghlan's isotherm combines the sites. Each energy is corrected, from DFT's stress, for the strain that the cell would release if the grain could swell or the boundary widen. The boundary's stiffness is the potential's.", "check_against_measurements": {"summary": "No usable free energy of one solute was found measured in any of these metals, so the checks are on others. On fourteen pairs in Cu, Ni, Al, Pt and Nb, the change between two solutes was 0.28 eV off, against 0.46 for predicting no change, and on ten in Fe it was 0.55 against 0.35, mostly since P and S were 1.1 and 0.7 eV too strong, with nearly every large change in the right direction. The measured values were about 0.6 of ours, so the error grows with the strength. Four pairs in hcp metals were checked, which is too few for a verdict. Ca and Y in Mg (−0.37 and −0.25 eV) were near the −0.32 and −0.27 that we derived from single boundaries' profiles (Mouhib 2024, whose own value from the peak is about −0.16, and Robson 2016). Co and Cr in Zr were too strong by 1.2 and 0.5 eV, against tracer diffusion's −0.07 and 0 (Corvalán Moya 2007), and the cause is unchecked. In an as-grown Ru film, which needn't be at equilibrium, one impurity that segregates in our calculation wasn't enriched at the boundaries (Wang and co-workers). Nothing checks the deepest site or the added volume, and the clean boundaries' energies, which the reports print, failed a check against hot metals, by threefold in W and Mo.", "properties": {"free energy of segregation to the boundaries": {"bar": "unchecked", "least_change_taken_as_resolved": "0.7 eV"}}, "failed": {"a clean boundary's energy": "an error in a change of 0.60 in the logarithm, against a bar of 0.30 and 0.50 for predicting no change"}}, "limits": "Three ordered boundaries stand for a polycrystal's. The sites fill independently, so solutes neither attract nor repel one another, beyond their own images 5 to 10 Å away. Whether the solute would dissolve or precipitate isn't tested. A site is set aside if the boundary rebuilds around it and stays so without the solute. In the small cell one grain can slide about 1 Å towards a solute. Such sites are kept, and their number is rough. A solute with no preference comes out near −0.05 eV, since the sites that are counted can make several monolayers. The boundaries in Ti, hcp Co and Au include twins or other boundaries of low energy, since some that are more general rebuild in the potential. r²SCAN in the DFT code gives hcp Co a fault of −75 mJ/m², against a measured 27 (Korner 1983), and magnetises Pd, which is held nonmagnetic here. The causes are unchecked. A solute with spin starts from one state in each cell, and no lower one is sought. In test cells of non-magnetic metals, of which only Cu's had a grain boundary, other starts lowered none by more than 0.13 eV, except Co in Au (0.7 eV). At the twist boundaries of Ti and hcp Co, the k-mesh lacks some of the cell's symmetry along its long axis, which the DFT code may warn of. The effect wasn't measured.", "values": [{"property": "volume that one dissolved atom adds", "value": 1.429, "unit": "Å³"}, {"property": "free energy of segregation to the boundaries", "value": -0.584, "unit": "eV"}, {"property": "segregation energy at the deepest site that was calculated", "value": -0.546, "unit": "eV"}], "free_energy_of_segregation_eV_by_kelvin": {"400": -0.527, "500": -0.535, "600": -0.546, "700": -0.56, "800": -0.576, "900": -0.593}, "report": "Ta is bcc here, with a = 3.305 Å and a bulk modulus of 202 GPa.\nIn the grain, Mg (in place of one Ta, 14 neighbours at 2.93–3.32 Å and the next at 4.67) changes the volume by +1.43 Å³, or +8% of one Ta atom's. The learned potential PET-OMat relaxed that cell, and r²SCAN relaxed it further.\nThe energy to move one Mg from the grain to each site, without vibrations, so that a negative one attracts it. The learned potential PET-OMat picked and first relaxed these sites, and r²SCAN in the DFT code relaxed them further wherever its forces asked for that. A site's number names a place in that clean boundary, and is the same for every solute in this metal. Its count can take in other sites that are nearly alike.\n  Σ11(332) tilt, clean 1.24 J/m² at 0 K:\n    -0.55 eV, counted as 15.6 sites/nm² (in place of one Ta, 0.1 Å from site 1, with like sites only 3.05 Å apart, 12 neighbours at 2.69–3.20 Å and the next at 4.37)\n    -0.43 eV, counted as 15.6 sites/nm² (in place of one Ta, with the grains slid, 14 neighbours at 2.90–3.58 Å and the next at 4.01)\n  Σ5(310) tilt, clean 1.55 J/m² at 0 K:\n    -0.42 eV, counted as 11.6 sites/nm² (in place of one Ta, 0.1 Å from site 2, 13 neighbours at 2.77–3.64 Å and the next at 4.43)\n    -0.27 eV, counted as 11.6 sites/nm² (in place of one Ta, 0.1 Å from site 1, with like sites only 2.94 Å apart, 12 neighbours at 2.75–3.49 Å and the next at 3.73)\n    -0.26 eV, counted as 11.6 sites/nm² (in place of one Ta, 0.1 Å from site 3, 14 neighbours at 2.86–3.76 Å and the next at 4.45)\n  Σ5(210) tilt, clean 1.50 J/m² at 0 K:\n    -0.45 eV, counted as 4.1 sites/nm² (in place of one Ta, 0.1 Å from site 2, 12 neighbours at 2.78–3.28 Å and the next at 4.45)\n    -0.40 eV, counted as 8.2 sites/nm² (in place of one Ta, 0.1 Å from site 3, with like sites only 2.63 Å apart, 12 neighbours at 2.73–3.33 Å and the next at 4.25)\n    -0.26 eV, counted as 4.1 sites/nm² (in place of one Ta, 0.0 Å from site 1, 16 neighbours at 2.92–3.83 Å and the next at 4.87)\nTo the three boundaries together, at 850 K and a quarter of a monolayer, the free energy of segregation is -0.58 eV. It would be -0.51 without the vibrations and thermal expansion, which are the learned potential's, on the structures that it relaxed.", "cells": [{"cell": "clean grain", "k_mesh": [4, 4, 4], "energy_eV": -1272872.4726593425, "stress_GPa": [[-0.051, 0.0, -0.0], [0.0, -0.051, 0.0], [-0.0, 0.0, -0.051]], "total_site_moment_bohr_magnetons": 0.0, "start_made_by": "the ideal lattice", "start_angstrom": {"symbols": ["Ta", "Ta", "Ta", "Ta", "Ta", "Ta", "Ta", "Ta", "Ta", "Ta", "Ta", "Ta", "Ta", "Ta", "Ta", "Ta", "Ta", "Ta", "Ta", "Ta", "Ta", "Ta", "Ta", "Ta", "Ta", "Ta", "Ta", "Ta", "Ta", "Ta", "Ta", "Ta", "Ta", "Ta", "Ta", "Ta", "Ta", "Ta", "Ta", "Ta", "Ta", "Ta", "Ta", "Ta", "Ta", "Ta", "Ta", "Ta", "Ta", "Ta", "Ta", "Ta", "Ta", "Ta", "Ta", "Ta", "Ta", "Ta", "Ta", "Ta", "Ta", "Ta", "Ta", "Ta", "Ta", "Ta", "Ta", "Ta", "Ta", "Ta", "Ta", "Ta", "Ta", "Ta", "Ta", "Ta", "Ta", "Ta", "Ta", "Ta", "Ta", "Ta", "Ta", "Ta", "Ta", "Ta", "Ta", "Ta", "Ta", "Ta", "Ta", "Ta", "Ta", "Ta", "Ta", "Ta", "Ta", "Ta", "Ta", "Ta", "Ta", "Ta", "Ta", "Ta", "Ta", "Ta", "Ta", "Ta", "Ta", "Ta", "Ta", "Ta", "Ta", "Ta", "Ta", "Ta", "Ta", "Ta", "Ta", "Ta", "Ta", "Ta", "Ta", "Ta", "Ta", "Ta", "Ta", "Ta"], "cell": [[13.2208, 0.0, 0.0], [0.0, 13.2208, 0.0], [0.0, 0.0, 13.2208]], "positions": [[0.0, 0.0, 0.0], [1.6526, 1.6526, 1.6526], [0.0, 0.0, 3.3052], [1.6526, 1.6526, 4.9578], [0.0, 0.0, 6.6104], [1.6526, 1.6526, 8.263], [0.0, 0.0, 9.9156], [1.6526, 1.6526, 11.5682], [0.0, 3.3052, 0.0], [1.6526, 4.9578, 1.6526], [0.0, 3.3052, 3.3052], [1.6526, 4.9578, 4.9578], [0.0, 3.3052, 6.6104], [1.6526, 4.9578, 8.263], [0.0, 3.3052, 9.9156], [1.6526, 4.9578, 11.5682], [0.0, 6.6104, 0.0], [1.6526, 8.263, 1.6526], [0.0, 6.6104, 3.3052], [1.6526, 8.263, 4.9578], [0.0, 6.6104, 6.6104], [1.6526, 8.263, 8.263], [0.0, 6.6104, 9.9156], [1.6526, 8.263, 11.5682], [0.0, 9.9156, 0.0], [1.6526, 11.5682, 1.6526], [0.0, 9.9156, 3.3052], [1.6526, 11.5682, 4.9578], [0.0, 9.9156, 6.6104], [1.6526, 11.5682, 8.263], [0.0, 9.9156, 9.9156], [1.6526, 11.5682, 11.5682], [3.3052, 0.0, 0.0], [4.9578, 1.6526, 1.6526], [3.3052, 0.0, 3.3052], [4.9578, 1.6526, 4.9578], [3.3052, 0.0, 6.6104], [4.9578, 1.6526, 8.263], [3.3052, 0.0, 9.9156], [4.9578, 1.6526, 11.5682], [3.3052, 3.3052, 0.0], [4.9578, 4.9578, 1.6526], [3.3052, 3.3052, 3.3052], [4.9578, 4.9578, 4.9578], [3.3052, 3.3052, 6.6104], [4.9578, 4.9578, 8.263], [3.3052, 3.3052, 9.9156], [4.9578, 4.9578, 11.5682], [3.3052, 6.6104, 0.0], [4.9578, 8.263, 1.6526], [3.3052, 6.6104, 3.3052], [4.9578, 8.263, 4.9578], [3.3052, 6.6104, 6.6104], [4.9578, 8.263, 8.263], [3.3052, 6.6104, 9.9156], [4.9578, 8.263, 11.5682], [3.3052, 9.9156, 0.0], [4.9578, 11.5682, 1.6526], [3.3052, 9.9156, 3.3052], [4.9578, 11.5682, 4.9578], [3.3052, 9.9156, 6.6104], [4.9578, 11.5682, 8.263], [3.3052, 9.9156, 9.9156], [4.9578, 11.5682, 11.5682], [6.6104, 0.0, 0.0], [8.263, 1.6526, 1.6526], [6.6104, 0.0, 3.3052], [8.263, 1.6526, 4.9578], [6.6104, 0.0, 6.6104], [8.263, 1.6526, 8.263], [6.6104, 0.0, 9.9156], [8.263, 1.6526, 11.5682], [6.6104, 3.3052, 0.0], [8.263, 4.9578, 1.6526], [6.6104, 3.3052, 3.3052], [8.263, 4.9578, 4.9578], [6.6104, 3.3052, 6.6104], [8.263, 4.9578, 8.263], [6.6104, 3.3052, 9.9156], [8.263, 4.9578, 11.5682], [6.6104, 6.6104, 0.0], [8.263, 8.263, 1.6526], [6.6104, 6.6104, 3.3052], [8.263, 8.263, 4.9578], [6.6104, 6.6104, 6.6104], [8.263, 8.263, 8.263], [6.6104, 6.6104, 9.9156], [8.263, 8.263, 11.5682], [6.6104, 9.9156, 0.0], [8.263, 11.5682, 1.6526], [6.6104, 9.9156, 3.3052], [8.263, 11.5682, 4.9578], [6.6104, 9.9156, 6.6104], [8.263, 11.5682, 8.263], [6.6104, 9.9156, 9.9156], [8.263, 11.5682, 11.5682], [9.9156, 0.0, 0.0], [11.5682, 1.6526, 1.6526], [9.9156, 0.0, 3.3052], [11.5682, 1.6526, 4.9578], [9.9156, 0.0, 6.6104], [11.5682, 1.6526, 8.263], [9.9156, 0.0, 9.9156], [11.5682, 1.6526, 11.5682], [9.9156, 3.3052, 0.0], [11.5682, 4.9578, 1.6526], [9.9156, 3.3052, 3.3052], [11.5682, 4.9578, 4.9578], [9.9156, 3.3052, 6.6104], [11.5682, 4.9578, 8.263], [9.9156, 3.3052, 9.9156], [11.5682, 4.9578, 11.5682], [9.9156, 6.6104, 0.0], [11.5682, 8.263, 1.6526], [9.9156, 6.6104, 3.3052], [11.5682, 8.263, 4.9578], [9.9156, 6.6104, 6.6104], [11.5682, 8.263, 8.263], [9.9156, 6.6104, 9.9156], [11.5682, 8.263, 11.5682], [9.9156, 9.9156, 0.0], [11.5682, 11.5682, 1.6526], [9.9156, 9.9156, 3.3052], [11.5682, 11.5682, 4.9578], [9.9156, 9.9156, 6.6104], [11.5682, 11.5682, 8.263], [9.9156, 9.9156, 9.9156], [11.5682, 11.5682, 11.5682]]}, "relaxed_by_dft_angstrom": {"symbols": ["Ta", "Ta", "Ta", "Ta", "Ta", "Ta", "Ta", "Ta", "Ta", "Ta", "Ta", "Ta", "Ta", "Ta", "Ta", "Ta", "Ta", "Ta", "Ta", "Ta", "Ta", "Ta", "Ta", "Ta", "Ta", "Ta", "Ta", "Ta", "Ta", "Ta", "Ta", "Ta", "Ta", "Ta", "Ta", "Ta", "Ta", "Ta", "Ta", "Ta", "Ta", "Ta", "Ta", "Ta", "Ta", "Ta", "Ta", "Ta", "Ta", "Ta", "Ta", "Ta", "Ta", "Ta", "Ta", "Ta", "Ta", "Ta", "Ta", "Ta", "Ta", "Ta", "Ta", "Ta", "Ta", "Ta", "Ta", "Ta", "Ta", "Ta", "Ta", "Ta", "Ta", "Ta", "Ta", "Ta", "Ta", "Ta", "Ta", "Ta", "Ta", "Ta", "Ta", "Ta", "Ta", "Ta", "Ta", "Ta", "Ta", "Ta", "Ta", "Ta", "Ta", "Ta", "Ta", "Ta", "Ta", "Ta", "Ta", "Ta", "Ta", "Ta", "Ta", "Ta", "Ta", "Ta", "Ta", "Ta", "Ta", "Ta", "Ta", "Ta", "Ta", "Ta", "Ta", "Ta", "Ta", "Ta", "Ta", "Ta", "Ta", "Ta", "Ta", "Ta", "Ta", "Ta", "Ta", "Ta"], "cell": [[13.2208, 0.0, 0.0], [0.0, 13.2208, 0.0], [0.0, 0.0, 13.2208]], "positions": [[-0.0, -0.0, -0.0], [1.6526, 1.6526, 1.6526], [-0.0, -0.0, 3.3052], [1.6526, 1.6526, 4.9578], [-0.0, -0.0, 6.6104], [1.6526, 1.6526, 8.263], [-0.0, -0.0, 9.9156], [1.6526, 1.6526, 11.5682], [-0.0, 3.3052, -0.0], [1.6526, 4.9578, 1.6526], [-0.0, 3.3052, 3.3052], [1.6526, 4.9578, 4.9578], [-0.0, 3.3052, 6.6104], [1.6526, 4.9578, 8.263], [-0.0, 3.3052, 9.9156], [1.6526, 4.9578, 11.5682], [-0.0, 6.6104, -0.0], [1.6526, 8.263, 1.6526], [-0.0, 6.6104, 3.3052], [1.6526, 8.263, 4.9578], [-0.0, 6.6104, 6.6104], [1.6526, 8.263, 8.263], [-0.0, 6.6104, 9.9156], [1.6526, 8.263, 11.5682], [-0.0, 9.9156, -0.0], [1.6526, 11.5682, 1.6526], [-0.0, 9.9156, 3.3052], [1.6526, 11.5682, 4.9578], [-0.0, 9.9156, 6.6104], [1.6526, 11.5682, 8.263], [-0.0, 9.9156, 9.9156], [1.6526, 11.5682, 11.5682], [3.3052, -0.0, -0.0], [4.9578, 1.6526, 1.6526], [3.3052, -0.0, 3.3052], [4.9578, 1.6526, 4.9578], [3.3052, -0.0, 6.6104], [4.9578, 1.6526, 8.263], [3.3052, -0.0, 9.9156], [4.9578, 1.6526, 11.5682], [3.3052, 3.3052, -0.0], [4.9578, 4.9578, 1.6526], [3.3052, 3.3052, 3.3052], [4.9578, 4.9578, 4.9578], [3.3052, 3.3052, 6.6104], [4.9578, 4.9578, 8.263], [3.3052, 3.3052, 9.9156], [4.9578, 4.9578, 11.5682], [3.3052, 6.6104, -0.0], [4.9578, 8.263, 1.6526], [3.3052, 6.6104, 3.3052], [4.9578, 8.263, 4.9578], [3.3052, 6.6104, 6.6104], [4.9578, 8.263, 8.263], [3.3052, 6.6104, 9.9156], [4.9578, 8.263, 11.5682], [3.3052, 9.9156, -0.0], [4.9578, 11.5682, 1.6526], [3.3052, 9.9156, 3.3052], [4.9578, 11.5682, 4.9578], [3.3052, 9.9156, 6.6104], [4.9578, 11.5682, 8.263], [3.3052, 9.9156, 9.9156], [4.9578, 11.5682, 11.5682], [6.6104, -0.0, -0.0], [8.263, 1.6526, 1.6526], [6.6104, -0.0, 3.3052], [8.263, 1.6526, 4.9578], [6.6104, -0.0, 6.6104], [8.263, 1.6526, 8.263], [6.6104, -0.0, 9.9156], [8.263, 1.6526, 11.5682], [6.6104, 3.3052, -0.0], [8.263, 4.9578, 1.6526], [6.6104, 3.3052, 3.3052], [8.263, 4.9578, 4.9578], [6.6104, 3.3052, 6.6104], [8.263, 4.9578, 8.263], [6.6104, 3.3052, 9.9156], [8.263, 4.9578, 11.5682], [6.6104, 6.6104, -0.0], [8.263, 8.263, 1.6526], [6.6104, 6.6104, 3.3052], [8.263, 8.263, 4.9578], [6.6104, 6.6104, 6.6104], [8.263, 8.263, 8.263], [6.6104, 6.6104, 9.9156], [8.263, 8.263, 11.5682], [6.6104, 9.9156, -0.0], [8.263, 11.5682, 1.6526], [6.6104, 9.9156, 3.3052], [8.263, 11.5682, 4.9578], [6.6104, 9.9156, 6.6104], [8.263, 11.5682, 8.263], [6.6104, 9.9156, 9.9156], [8.263, 11.5682, 11.5682], [9.9156, -0.0, -0.0], [11.5682, 1.6526, 1.6526], [9.9156, -0.0, 3.3052], [11.5682, 1.6526, 4.9578], [9.9156, -0.0, 6.6104], [11.5682, 1.6526, 8.263], [9.9156, -0.0, 9.9156], [11.5682, 1.6526, 11.5682], [9.9156, 3.3052, -0.0], [11.5682, 4.9578, 1.6526], [9.9156, 3.3052, 3.3052], [11.5682, 4.9578, 4.9578], [9.9156, 3.3052, 6.6104], [11.5682, 4.9578, 8.263], [9.9156, 3.3052, 9.9156], [11.5682, 4.9578, 11.5682], [9.9156, 6.6104, -0.0], [11.5682, 8.263, 1.6526], [9.9156, 6.6104, 3.3052], [11.5682, 8.263, 4.9578], [9.9156, 6.6104, 6.6104], [11.5682, 8.263, 8.263], [9.9156, 6.6104, 9.9156], [11.5682, 8.263, 11.5682], [9.9156, 9.9156, -0.0], [11.5682, 11.5682, 1.6526], [9.9156, 9.9156, 3.3052], [11.5682, 11.5682, 4.9578], [9.9156, 9.9156, 6.6104], [11.5682, 11.5682, 8.263], [9.9156, 9.9156, 9.9156], [11.5682, 11.5682, 11.5682]]}}, {"cell": "grain with one Mg", "site": "in place of one Ta, 14 neighbours at 2.93–3.32 Å and the next at 4.67", "energy_from_the_grain_eV": 0.0, "k_mesh": [4, 4, 4], "energy_eV": -1264853.4378212786, "stress_GPa": [[-0.1761, -0.0, -0.0], [-0.0, -0.1761, -0.0], [-0.0, -0.0, -0.1761]], "total_site_moment_bohr_magnetons": 0.0, "start_made_by": "relaxation in the learned potential PET-OMat", "start_angstrom": {"symbols": ["Mg", "Ta", "Ta", "Ta", "Ta", "Ta", "Ta", "Ta", "Ta", "Ta", "Ta", "Ta", "Ta", "Ta", "Ta", "Ta", "Ta", "Ta", "Ta", "Ta", "Ta", "Ta", "Ta", "Ta", "Ta", "Ta", "Ta", "Ta", "Ta", "Ta", "Ta", "Ta", "Ta", "Ta", "Ta", "Ta", "Ta", "Ta", "Ta", "Ta", "Ta", "Ta", "Ta", "Ta", "Ta", "Ta", "Ta", "Ta", "Ta", "Ta", "Ta", "Ta", "Ta", "Ta", "Ta", "Ta", "Ta", "Ta", "Ta", "Ta", "Ta", "Ta", "Ta", "Ta", "Ta", "Ta", "Ta", "Ta", "Ta", "Ta", "Ta", "Ta", "Ta", "Ta", "Ta", "Ta", "Ta", "Ta", "Ta", "Ta", "Ta", "Ta", "Ta", "Ta", "Ta", "Ta", "Ta", "Ta", "Ta", "Ta", "Ta", "Ta", "Ta", "Ta", "Ta", "Ta", "Ta", "Ta", "Ta", "Ta", "Ta", "Ta", "Ta", "Ta", "Ta", "Ta", "Ta", "Ta", "Ta", "Ta", "Ta", "Ta", "Ta", "Ta", "Ta", "Ta", "Ta", "Ta", "Ta", "Ta", "Ta", "Ta", "Ta", "Ta", "Ta", "Ta", "Ta", "Ta"], "cell": [[13.2208, 0.0, 0.0], [0.0, 13.2208, 0.0], [0.0, 0.0, 13.2208]], "positions": [[0.000457, 0.001355, 0.004553], [1.678601, 1.679499, 1.682696], [0.000457, 0.001355, 3.323552], [1.651434, 1.652332, 4.949112], [0.000457, 0.001355, 6.614953], [1.651434, 1.652332, 8.280794], [0.000457, 0.001355, 9.906354], [1.678601, 1.679499, 11.547209], [0.000457, 3.320354, 0.004553], [1.651434, 4.945914, 1.655529], [0.000457, 3.308868, 3.312065], [1.652248, 4.963236, 4.966433], [0.000457, 3.302122, 6.614953], [1.652248, 4.963236, 8.263472], [0.000457, 3.308868, 9.91784], [1.651434, 4.945914, 11.574376], [0.000457, 6.611755, 0.004553], [1.651434, 8.277597, 1.655529], [0.000457, 6.611755, 3.30532], [1.652248, 8.260275, 4.966433], [0.000457, 6.611755, 6.614953], [1.652248, 8.260275, 8.263472], [0.000457, 6.611755, 9.924586], [1.651434, 8.277597, 11.574376], [0.000457, 9.903157, 0.004553], [1.678601, 11.544012, 1.682696], [0.000457, 9.914643, 3.312065], [1.651434, 11.571179, 4.949112], [0.000457, 9.921388, 6.614953], [1.651434, 11.571179, 8.280794], [0.000457, 9.914643, 9.91784], [1.678601, 11.544012, 11.547209], [3.319456, 0.001355, 0.004553], [4.945016, 1.652332, 1.655529], [3.30797, 0.001355, 3.312065], [4.962338, 1.653146, 4.966433], [3.301224, 0.001355, 6.614953], [4.962338, 1.653146, 8.263472], [3.30797, 0.001355, 9.91784], [4.945016, 1.652332, 11.574376], [3.30797, 3.308868, 0.004553], [4.962338, 4.963236, 1.656344], [3.31579, 3.316689, 3.319886], [4.958325, 4.959224, 4.962421], [3.300438, 3.301337, 6.614953], [4.958325, 4.959224, 8.267485], [3.31579, 3.316689, 9.91002], [4.962338, 4.963236, 11.573562], [3.301224, 6.611755, 0.004553], [4.962338, 8.260275, 1.656344], [3.300438, 6.611755, 3.304534], [4.958325, 8.264287, 4.962421], [3.307327, 6.611755, 6.614953], [4.958325, 8.264287, 8.267485], [3.300438, 6.611755, 9.925372], [4.962338, 8.260275, 11.573562], [3.30797, 9.914643, 0.004553], [4.945016, 11.571179, 1.655529], [3.31579, 9.906822, 3.319886], [4.962338, 11.570364, 4.966433], [3.300438, 9.922174, 6.614953], [4.962338, 11.570364, 8.263472], [3.31579, 9.906822, 9.91002], [4.945016, 11.571179, 11.574376], [6.610857, 0.001355, 0.004553], [8.276698, 1.652332, 1.655529], [6.610857, 0.001355, 3.30532], [8.259377, 1.653146, 4.966433], [6.610857, 0.001355, 6.614953], [8.259377, 1.653146, 8.263472], [6.610857, 0.001355, 9.924586], [8.276698, 1.652332, 11.574376], [6.610857, 3.302122, 0.004553], [8.259377, 4.963236, 1.656344], [6.610857, 3.301337, 3.304534], [8.263389, 4.959224, 4.962421], [6.610857, 3.308225, 6.614953], [8.263389, 4.959224, 8.267485], [6.610857, 3.301337, 9.925372], [8.259377, 4.963236, 11.573562], [6.610857, 6.611755, 0.004553], [8.259377, 8.260275, 1.656344], [6.610857, 6.611755, 3.311422], [8.263389, 8.264287, 4.962421], [6.610857, 6.611755, 6.614953], [8.263389, 8.264287, 8.267485], [6.610857, 6.611755, 9.918483], [8.259377, 8.260275, 11.573562], [6.610857, 9.921388, 0.004553], [8.276698, 11.571179, 1.655529], [6.610857, 9.922174, 3.304534], [8.259377, 11.570364, 4.966433], [6.610857, 9.915286, 6.614953], [8.259377, 11.570364, 8.263472], [6.610857, 9.922174, 9.925372], [8.276698, 11.571179, 11.574376], [9.902258, 0.001355, 0.004553], [11.543114, 1.679499, 1.682696], [9.913745, 0.001355, 3.312065], [11.570281, 1.652332, 4.949112], [9.92049, 0.001355, 6.614953], [11.570281, 1.652332, 8.280794], [9.913745, 0.001355, 9.91784], [11.543114, 1.679499, 11.547209], [9.913745, 3.308868, 0.004553], [11.570281, 4.945914, 1.655529], [9.905924, 3.316689, 3.319886], [11.569466, 4.963236, 4.966433], [9.921276, 3.301337, 6.614953], [11.569466, 4.963236, 8.263472], [9.905924, 3.316689, 9.91002], [11.570281, 4.945914, 11.574376], [9.92049, 6.611755, 0.004553], [11.570281, 8.277597, 1.655529], [9.921276, 6.611755, 3.304534], [11.569466, 8.260275, 4.966433], [9.914387, 6.611755, 6.614953], [11.569466, 8.260275, 8.263472], [9.921276, 6.611755, 9.925372], [11.570281, 8.277597, 11.574376], [9.913745, 9.914643, 0.004553], [11.543114, 11.544012, 1.682696], [9.905924, 9.906822, 3.319886], [11.570281, 11.571179, 4.949112], [9.921276, 9.922174, 6.614953], [11.570281, 11.571179, 8.280794], [9.905924, 9.906822, 9.91002], [11.543114, 11.544012, 11.547209]]}, "relaxed_by_dft_angstrom": {"symbols": ["Mg", "Ta", "Ta", "Ta", "Ta", "Ta", "Ta", "Ta", "Ta", "Ta", "Ta", "Ta", "Ta", "Ta", "Ta", "Ta", "Ta", "Ta", "Ta", "Ta", "Ta", "Ta", "Ta", "Ta", "Ta", "Ta", "Ta", "Ta", "Ta", "Ta", "Ta", "Ta", "Ta", "Ta", "Ta", "Ta", "Ta", "Ta", "Ta", "Ta", "Ta", "Ta", "Ta", "Ta", "Ta", "Ta", "Ta", "Ta", "Ta", "Ta", "Ta", "Ta", "Ta", "Ta", "Ta", "Ta", "Ta", "Ta", "Ta", "Ta", "Ta", "Ta", "Ta", "Ta", "Ta", "Ta", "Ta", "Ta", "Ta", "Ta", "Ta", "Ta", "Ta", "Ta", "Ta", "Ta", "Ta", "Ta", "Ta", "Ta", "Ta", "Ta", "Ta", "Ta", "Ta", "Ta", "Ta", "Ta", "Ta", "Ta", "Ta", "Ta", "Ta", "Ta", "Ta", "Ta", "Ta", "Ta", "Ta", "Ta", "Ta", "Ta", "Ta", "Ta", "Ta", "Ta", "Ta", "Ta", "Ta", "Ta", "Ta", "Ta", "Ta", "Ta", "Ta", "Ta", "Ta", "Ta", "Ta", "Ta", "Ta", "Ta", "Ta", "Ta", "Ta", "Ta", "Ta", "Ta"], "cell": [[13.2208, 0.0, 0.0], [0.0, 13.2208, 0.0], [0.0, 0.0, 13.2208]], "positions": [[0.000457, 0.001355, 0.004553], [1.690715, 1.691613, 1.69481], [0.000457, 0.001355, 3.322033], [1.651669, 1.652567, 4.956165], [0.000457, 0.001355, 6.614953], [1.651669, 1.652567, 8.273741], [0.000457, 0.001355, 9.907873], [1.690715, 1.691613, 11.535095], [0.000457, 3.318836, 0.004553], [1.651669, 4.952967, 1.655765], [0.000457, 3.306876, 3.310073], [1.649975, 4.960807, 4.964005], [0.000457, 3.306857, 6.614953], [1.649975, 4.960807, 8.265901], [0.000457, 3.306876, 9.919832], [1.651669, 4.952967, 11.574141], [0.000457, 6.611755, 0.004553], [1.651669, 8.270543, 1.655765], [0.000457, 6.611755, 3.310054], [1.649975, 8.262704, 4.964005], [0.000457, 6.611755, 6.614953], [1.649975, 8.262704, 8.265901], [0.000457, 6.611755, 9.919851], [1.651669, 8.270543, 11.574141], [0.000457, 9.904675, 0.004553], [1.690715, 11.531898, 1.69481], [0.000457, 9.916635, 3.310073], [1.651669, 11.570944, 4.956165], [0.000457, 9.916654, 6.614953], [1.651669, 11.570944, 8.273741], [0.000457, 9.916635, 9.919832], [1.690715, 11.531898, 11.535095], [3.317937, 0.001355, 0.004553], [4.952069, 1.652567, 1.655765], [3.305978, 0.001355, 3.310073], [4.959909, 1.650873, 4.964005], [3.305959, 0.001355, 6.614953], [4.959909, 1.650873, 8.265901], [3.305978, 0.001355, 9.919832], [4.952069, 1.652567, 11.574141], [3.305978, 3.306876, 0.004553], [4.959909, 4.960807, 1.654071], [3.316101, 3.316999, 3.320197], [4.95908, 4.959978, 4.963175], [3.298907, 3.299806, 6.614953], [4.95908, 4.959978, 8.26673], [3.316101, 3.316999, 9.909709], [4.959909, 4.960807, 11.575835], [3.305959, 6.611755, 0.004553], [4.959909, 8.262704, 1.654071], [3.298907, 6.611755, 3.303003], [4.95908, 8.263533, 4.963175], [3.311232, 6.611755, 6.614953], [4.95908, 8.263533, 8.26673], [3.298907, 6.611755, 9.926903], [4.959909, 8.262704, 11.575835], [3.305978, 9.916635, 0.004553], [4.952069, 11.570944, 1.655765], [3.316101, 9.906511, 3.320197], [4.959909, 11.572638, 4.964005], [3.298907, 9.923705, 6.614953], [4.959909, 11.572638, 8.265901], [3.316101, 9.906511, 9.909709], [4.952069, 11.570944, 11.574141], [6.610857, 0.001355, 0.004553], [8.269645, 1.652567, 1.655765], [6.610857, 0.001355, 3.310054], [8.261805, 1.650873, 4.964005], [6.610857, 0.001355, 6.614953], [8.261805, 1.650873, 8.265901], [6.610857, 0.001355, 9.919851], [8.269645, 1.652567, 11.574141], [6.610857, 3.306857, 0.004553], [8.261805, 4.960807, 1.654071], [6.610857, 3.299806, 3.303003], [8.262635, 4.959978, 4.963175], [6.610857, 3.312131, 6.614953], [8.262635, 4.959978, 8.26673], [6.610857, 3.299806, 9.926903], [8.261805, 4.960807, 11.575835], [6.610857, 6.611755, 0.004553], [8.261805, 8.262704, 1.654071], [6.610857, 6.611755, 3.315328], [8.262635, 8.263533, 4.963175], [6.610857, 6.611755, 6.614953], [8.262635, 8.263533, 8.26673], [6.610857, 6.611755, 9.914578], [8.261805, 8.262704, 11.575835], [6.610857, 9.916654, 0.004553], [8.269645, 11.570944, 1.655765], [6.610857, 9.923705, 3.303003], [8.261805, 11.572638, 4.964005], [6.610857, 9.91138, 6.614953], [8.261805, 11.572638, 8.265901], [6.610857, 9.923705, 9.926903], [8.269645, 11.570944, 11.574141], [9.903777, 0.001355, 0.004553], [11.531, 1.691613, 1.69481], [9.915737, 0.001355, 3.310073], [11.570045, 1.652567, 4.956165], [9.915756, 0.001355, 6.614953], [11.570045, 1.652567, 8.273741], [9.915737, 0.001355, 9.919832], [11.531, 1.691613, 11.535095], [9.915737, 3.306876, 0.004553], [11.570045, 4.952967, 1.655765], [9.905613, 3.316999, 3.320197], [11.571739, 4.960807, 4.964005], [9.922807, 3.299806, 6.614953], [11.571739, 4.960807, 8.265901], [9.905613, 3.316999, 9.909709], [11.570045, 4.952967, 11.574141], [9.915756, 6.611755, 0.004553], [11.570045, 8.270543, 1.655765], [9.922807, 6.611755, 3.303003], [11.571739, 8.262704, 4.964005], [9.910482, 6.611755, 6.614953], [11.571739, 8.262704, 8.265901], [9.922807, 6.611755, 9.926903], [11.570045, 8.270543, 11.574141], [9.915737, 9.916635, 0.004553], [11.531, 11.531898, 1.69481], [9.905613, 9.906511, 3.320197], [11.570045, 11.570944, 4.956165], [9.922807, 9.923705, 6.614953], [11.570045, 11.570944, 8.273741], [9.905613, 9.906511, 9.909709], [11.531, 11.531898, 11.535095]]}}, {"cell": "clean Σ11(332) tilt boundary", "k_mesh": [4, 6, 1], "energy_eV": -795537.3763485311, "stress_GPa": [[-1.1712, 0.0, -0.0], [0.0, -0.2354, -0.0], [-0.0, -0.0, 0.5971]], "total_site_moment_bohr_magnetons": 0.0, "start_made_by": "relaxation in the learned potential PET-OMat", "start_angstrom": {"symbols": ["Ta", "Ta", "Ta", "Ta", "Ta", "Ta", "Ta", "Ta", "Ta", "Ta", "Ta", "Ta", "Ta", "Ta", "Ta", "Ta", "Ta", "Ta", "Ta", "Ta", "Ta", "Ta", "Ta", "Ta", "Ta", "Ta", "Ta", "Ta", "Ta", "Ta", "Ta", "Ta", "Ta", "Ta", "Ta", "Ta", "Ta", "Ta", "Ta", "Ta", "Ta", "Ta", "Ta", "Ta", "Ta", "Ta", "Ta", "Ta", "Ta", "Ta", "Ta", "Ta", "Ta", "Ta", "Ta", "Ta", "Ta", "Ta", "Ta", "Ta", "Ta", "Ta", "Ta", "Ta", "Ta", "Ta", "Ta", "Ta", "Ta", "Ta", "Ta", "Ta", "Ta", "Ta", "Ta", "Ta", "Ta", "Ta", "Ta", "Ta"], "cell": [[9.348517, -0.0, 0.0], [0.0, 5.481054, 0.0], [0.0, 0.0, 28.438871]], "positions": [[5.85317, 3.288017, 21.998238], [8.190299, 1.697845, 22.157247], [5.85317, 0.303761, 23.309575], [8.190299, 4.204985, 23.75922], [5.85317, 2.772866, 24.645534], [8.190299, 1.244891, 25.220324], [5.85317, 5.255271, 26.006333], [8.190299, 3.755041, 26.669525], [5.85317, 2.259734, 27.398179], [8.190299, 0.774273, 28.089296], [1.178911, 4.753083, 0.368578], [3.51604, 3.267622, 1.059695], [1.178911, 1.772315, 1.788349], [3.51604, 0.272085, 2.45154], [1.178911, 4.282465, 3.23755], [3.51604, 2.75449, 3.81234], [1.178911, 1.322371, 4.698653], [3.51604, 5.223596, 5.148298], [1.178911, 3.829511, 6.300626], [3.51604, 2.239339, 6.459635], [5.85317, 0.54749, 20.679071], [3.51604, 4.438372, 20.520062], [5.85317, 3.044288, 19.367734], [3.51604, 1.464458, 18.918089], [5.85317, 0.032339, 18.031776], [3.51604, 3.985418, 17.456985], [5.85317, 2.514744, 16.670976], [3.51604, 1.014514, 16.007784], [5.85317, 5.000261, 15.27913], [3.51604, 3.5148, 14.588013], [5.85317, 2.012556, 13.86986], [3.51604, 0.527095, 13.178743], [5.85317, 4.512842, 12.450089], [3.51604, 3.012612, 11.786898], [5.85317, 1.541938, 11.000888], [3.51604, 5.495017, 10.426098], [5.85317, 4.062898, 9.539785], [3.51604, 2.483068, 9.09014], [5.85317, 1.088984, 7.937812], [3.51604, 4.979866, 7.778803], [1.178911, 3.288017, 21.998238], [3.51604, 1.697845, 22.157247], [1.178911, 0.303761, 23.309575], [3.51604, 4.204985, 23.75922], [1.178911, 2.772866, 24.645534], [3.51604, 1.244891, 25.220324], [1.178911, 5.255271, 26.006333], [3.51604, 3.755041, 26.669525], [1.178911, 2.259734, 27.398179], [3.51604, 0.774273, 28.089296], [5.85317, 4.753083, 0.368578], [8.190299, 3.267622, 1.059695], [5.85317, 1.772315, 1.788349], [8.190299, 0.272085, 2.45154], [5.85317, 4.282465, 3.23755], [8.190299, 2.75449, 3.81234], [5.85317, 1.322371, 4.698653], [8.190299, 5.223596, 5.148298], [5.85317, 3.829511, 6.300626], [8.190299, 2.239339, 6.459635], [1.178911, 0.54749, 20.679071], [8.190299, 4.438372, 20.520062], [1.178911, 3.044288, 19.367734], [8.190299, 1.464458, 18.918089], [1.178911, 0.032339, 18.031776], [8.190299, 3.985418, 17.456985], [1.178911, 2.514744, 16.670976], [8.190299, 1.014514, 16.007784], [1.178911, 5.000261, 15.27913], [8.190299, 3.5148, 14.588013], [1.178911, 2.012556, 13.86986], [8.190299, 0.527095, 13.178743], [1.178911, 4.512842, 12.450089], [8.190299, 3.012612, 11.786898], [1.178911, 1.541938, 11.000888], [8.190299, 5.495017, 10.426098], [1.178911, 4.062898, 9.539785], [8.190299, 2.483068, 9.09014], [1.178911, 1.088984, 7.937812], [8.190299, 4.979866, 7.778803]]}, "relaxed_by_dft_angstrom": {"symbols": ["Ta", "Ta", "Ta", "Ta", "Ta", "Ta", "Ta", "Ta", "Ta", "Ta", "Ta", "Ta", "Ta", "Ta", "Ta", "Ta", "Ta", "Ta", "Ta", "Ta", "Ta", "Ta", "Ta", "Ta", "Ta", "Ta", "Ta", "Ta", "Ta", "Ta", "Ta", "Ta", "Ta", "Ta", "Ta", "Ta", "Ta", "Ta", "Ta", "Ta", "Ta", "Ta", "Ta", "Ta", "Ta", "Ta", "Ta", "Ta", "Ta", "Ta", "Ta", "Ta", "Ta", "Ta", "Ta", "Ta", "Ta", "Ta", "Ta", "Ta", "Ta", "Ta", "Ta", "Ta", "Ta", "Ta", "Ta", "Ta", "Ta", "Ta", "Ta", "Ta", "Ta", "Ta", "Ta", "Ta", "Ta", "Ta", "Ta", "Ta"], "cell": [[9.348517, 0.0, 0.0], [0.0, 5.481054, 0.0], [0.0, 0.0, 28.438871]], "positions": [[5.85317, 3.276907, 22.007312], [8.190299, 1.690925, 22.125969], [5.85317, 0.286751, 23.280063], [8.190299, 4.209502, 23.778379], [5.85317, 2.76092, 24.634595], [8.190299, 1.24872, 25.24678], [5.85317, 5.25203, 25.992654], [8.190299, 3.761861, 26.69059], [5.85317, 2.259478, 27.392755], [8.190299, 0.776285, 28.102519], [1.178911, 4.751072, 0.355355], [3.51604, 3.267878, 1.065118], [1.178911, 1.765496, 1.767283], [3.51604, 0.275326, 2.46522], [1.178911, 4.278636, 3.211094], [3.51604, 2.766436, 3.823278], [1.178911, 1.317854, 4.679494], [3.51604, 5.240605, 5.17781], [1.178911, 3.836431, 6.331905], [3.51604, 2.250449, 6.450561], [5.85317, 0.53638, 20.669997], [3.51604, 4.431452, 20.55134], [5.85317, 3.027278, 19.397246], [3.51604, 1.468975, 18.89893], [5.85317, 0.020393, 18.042714], [3.51604, 3.989247, 17.430529], [5.85317, 2.511503, 16.684655], [3.51604, 1.021334, 15.986719], [5.85317, 5.000005, 15.284554], [3.51604, 3.516812, 14.57479], [5.85317, 2.010545, 13.883083], [3.51604, 0.527351, 13.17332], [5.85317, 4.506023, 12.471155], [3.51604, 3.015853, 11.773218], [5.85317, 1.538109, 11.027344], [3.51604, 5.506963, 10.41516], [5.85317, 4.058381, 9.558944], [3.51604, 2.500078, 9.060628], [5.85317, 1.095904, 7.906533], [3.51604, 4.990976, 7.787877], [1.178911, 3.276907, 22.007312], [3.51604, 1.690925, 22.125969], [1.178911, 0.286751, 23.280063], [3.51604, 4.209502, 23.778379], [1.178911, 2.76092, 24.634595], [3.51604, 1.24872, 25.24678], [1.178911, 5.25203, 25.992654], [3.51604, 3.761861, 26.69059], [1.178911, 2.259478, 27.392755], [3.51604, 0.776285, 28.102519], [5.85317, 4.751072, 0.355355], [8.190299, 3.267878, 1.065118], [5.85317, 1.765496, 1.767283], [8.190299, 0.275326, 2.46522], [5.85317, 4.278636, 3.211094], [8.190299, 2.766436, 3.823278], [5.85317, 1.317854, 4.679494], [8.190299, 5.240605, 5.17781], [5.85317, 3.836431, 6.331905], [8.190299, 2.250449, 6.450561], [1.178911, 0.53638, 20.669997], [8.190299, 4.431452, 20.55134], [1.178911, 3.027278, 19.397246], [8.190299, 1.468975, 18.89893], [1.178911, 0.020393, 18.042714], [8.190299, 3.989247, 17.430529], [1.178911, 2.511503, 16.684655], [8.190299, 1.021334, 15.986719], [1.178911, 5.000005, 15.284554], [8.190299, 3.516812, 14.57479], [1.178911, 2.010545, 13.883083], [8.190299, 0.527351, 13.17332], [1.178911, 4.506023, 12.471155], [8.190299, 3.015853, 11.773218], [1.178911, 1.538109, 11.027344], [8.190299, 5.506963, 10.41516], [1.178911, 4.058381, 9.558944], [8.190299, 2.500078, 9.060628], [1.178911, 1.095904, 7.906533], [8.190299, 4.990976, 7.787877]]}}, {"cell": "Σ11(332) tilt boundary with one Mg", "site": "in place of one Ta, 0.1 Å from site 1, with like sites only 3.05 Å apart, 12 neighbours at 2.69–3.20 Å and the next at 4.37", "energy_from_the_grain_eV": -0.546, "k_mesh": [4, 6, 1], "energy_eV": -787518.8878143465, "stress_GPa": [[-0.9119, -0.0, -0.0], [-0.0, -0.0586, -0.2111], [-0.0, -0.2111, 0.613]], "total_site_moment_bohr_magnetons": 0.0, "start_made_by": "relaxation in the learned potential PET-OMat", "start_angstrom": {"symbols": ["Ta", "Ta", "Ta", "Ta", "Ta", "Ta", "Ta", "Ta", "Ta", "Ta", "Ta", "Ta", "Ta", "Ta", "Ta", "Ta", "Ta", "Ta", "Ta", "Ta", "Ta", "Ta", "Ta", "Ta", "Ta", "Ta", "Ta", "Ta", "Ta", "Ta", "Ta", "Ta", "Ta", "Ta", "Ta", "Ta", "Ta", "Ta", "Ta", "Ta", "Ta", "Ta", "Ta", "Ta", "Ta", "Ta", "Ta", "Ta", "Ta", "Ta", "Ta", "Ta", "Ta", "Ta", "Ta", "Ta", "Ta", "Ta", "Ta", "Mg", "Ta", "Ta", "Ta", "Ta", "Ta", "Ta", "Ta", "Ta", "Ta", "Ta", "Ta", "Ta", "Ta", "Ta", "Ta", "Ta", "Ta", "Ta", "Ta", "Ta"], "cell": [[9.348517, 0.0, 0.0], [0.0, 5.481054, 0.0], [0.0, 0.0, 28.438871]], "positions": [[5.856096, 3.240681, 21.991505], [8.193999, 1.652135, 22.177041], [5.855544, 0.23422, 23.262121], [8.193999, 4.164569, 23.795175], [5.854697, 2.707109, 24.62544], [8.193999, 1.20283, 25.256585], [5.855474, 5.198254, 25.986613], [8.193999, 3.710869, 26.693384], [5.851256, 2.202925, 27.393999], [8.193999, 0.719537, 28.092548], [1.191356, 4.699227, 0.357385], [3.51974, 3.205522, 1.070895], [1.177263, 1.713908, 1.787862], [3.51974, 0.212314, 2.463729], [1.168076, 4.220708, 3.243836], [3.51974, 2.707814, 3.821556], [1.172036, 1.25012, 4.725612], [3.51974, 5.212869, 5.168227], [1.185172, 3.856404, 6.407013], [3.51974, 2.290734, 6.431459], [5.856777, 0.569684, 20.651133], [3.51974, 4.46352, 20.605577], [5.857249, 3.083532, 19.382478], [3.51974, 1.517386, 18.920112], [5.856421, 0.074772, 18.032585], [3.51974, 4.035405, 17.442516], [5.855492, 2.564283, 16.681125], [3.51974, 1.071644, 15.992153], [5.856937, 5.053369, 15.286682], [3.51974, 3.572134, 14.576029], [5.853012, 2.064059, 13.887568], [3.51974, 0.584731, 13.169966], [5.851438, 4.565506, 12.481204], [3.51974, 3.076892, 11.765414], [5.868101, 1.598119, 11.036147], [3.51974, 5.576011, 10.404178], [5.87374, 4.111488, 9.565233], [3.51974, 2.578023, 9.036101], [5.864722, 1.153324, 7.972141], [3.51974, 5.081835, 7.767012], [1.183384, 3.240681, 21.991505], [3.51974, 1.651011, 22.182478], [1.183936, 0.23422, 23.262121], [3.51974, 4.165391, 23.79771], [1.184784, 2.707109, 24.62544], [3.51974, 1.203531, 25.263037], [1.184006, 5.198254, 25.986613], [3.51974, 3.713156, 26.699822], [1.188225, 2.202925, 27.393999], [3.51974, 0.720166, 28.113427], [5.848124, 4.699227, 0.357385], [8.193999, 3.207414, 1.026717], [5.862217, 1.713908, 1.787862], [8.193999, 0.195524, 2.441491], [5.871404, 4.220708, 3.243836], [8.193999, 2.660648, 3.731943], [5.867444, 1.25012, 4.725612], [8.193999, 5.107826, 5.117674], [5.854308, 3.856404, 6.407013], [8.193999, 2.203221, 6.404852], [1.182703, 0.569684, 20.651133], [8.193999, 4.462102, 20.601159], [1.182232, 3.083532, 19.382478], [8.193999, 1.515779, 18.918205], [1.183059, 0.074772, 18.032585], [8.193999, 4.034653, 17.441262], [1.183988, 2.564283, 16.681125], [8.193999, 1.072069, 15.994487], [1.182544, 5.053369, 15.286682], [8.193999, 3.570744, 14.576678], [1.186468, 2.064059, 13.887568], [8.193999, 0.58637, 13.180214], [1.188043, 4.565506, 12.481204], [8.193999, 3.081676, 11.79265], [1.17138, 1.598119, 11.036147], [8.193999, 5.563862, 10.399649], [1.16574, 4.111488, 9.565233], [8.193999, 2.544537, 9.084672], [1.174758, 1.153324, 7.972141], [8.193999, 5.018519, 7.773498]]}, "relaxed_by_dft_angstrom": {"symbols": ["Ta", "Ta", "Ta", "Ta", "Ta", "Ta", "Ta", "Ta", "Ta", "Ta", "Ta", "Ta", "Ta", "Ta", "Ta", "Ta", "Ta", "Ta", "Ta", "Ta", "Ta", "Ta", "Ta", "Ta", "Ta", "Ta", "Ta", "Ta", "Ta", "Ta", "Ta", "Ta", "Ta", "Ta", "Ta", "Ta", "Ta", "Ta", "Ta", "Ta", "Ta", "Ta", "Ta", "Ta", "Ta", "Ta", "Ta", "Ta", "Ta", "Ta", "Ta", "Ta", "Ta", "Ta", "Ta", "Ta", "Ta", "Ta", "Ta", "Mg", "Ta", "Ta", "Ta", "Ta", "Ta", "Ta", "Ta", "Ta", "Ta", "Ta", "Ta", "Ta", "Ta", "Ta", "Ta", "Ta", "Ta", "Ta", "Ta", "Ta"], "cell": [[9.348517, 0.0, 0.0], [0.0, 5.481054, 0.0], [0.0, 0.0, 28.438871]], "positions": [[5.856092, 3.257281, 21.998911], [8.193999, 1.672061, 22.155855], [5.854479, 0.25312, 23.273236], [8.193999, 4.176186, 23.791963], [5.853934, 2.723716, 24.630975], [8.193999, 1.213197, 25.247966], [5.856428, 5.210782, 25.989958], [8.193999, 3.720936, 26.688572], [5.852042, 2.214032, 27.397092], [8.193999, 0.72372, 28.090763], [1.188278, 4.700998, 0.358782], [3.51974, 3.214774, 1.081868], [1.179569, 1.717225, 1.791947], [3.51974, 0.214418, 2.466494], [1.171162, 4.2205, 3.237603], [3.51974, 2.707868, 3.827926], [1.174038, 1.253523, 4.739854], [3.51974, 5.224758, 5.158132], [1.161814, 3.846714, 6.369856], [3.51974, 2.333329, 6.456201], [5.856545, 0.551552, 20.664243], [3.51974, 4.446659, 20.579124], [5.858433, 3.057236, 19.388201], [3.51974, 1.498188, 18.913231], [5.855681, 0.056039, 18.039576], [3.51974, 4.025639, 17.437806], [5.855933, 2.553691, 16.684689], [3.51974, 1.066648, 15.990236], [5.858395, 5.049493, 15.288981], [3.51974, 3.570257, 14.575924], [5.857681, 2.065339, 13.881889], [3.51974, 0.585087, 13.16984], [5.856471, 4.562322, 12.47254], [3.51974, 3.071665, 11.77633], [5.864812, 1.590398, 11.026675], [3.51974, 5.553912, 10.409813], [5.869942, 4.106739, 9.570772], [3.51974, 2.565517, 9.070759], [5.869516, 1.150617, 7.999359], [3.51974, 5.097151, 7.761127], [1.183389, 3.257281, 21.998911], [3.51974, 1.669578, 22.163021], [1.185002, 0.25312, 23.273236], [3.51974, 4.179722, 23.795137], [1.185547, 2.723716, 24.630975], [3.51974, 1.215696, 25.263318], [1.183053, 5.210782, 25.989958], [3.51974, 3.724589, 26.702396], [1.187439, 2.214032, 27.397092], [3.51974, 0.733096, 28.115881], [5.851202, 4.700998, 0.358782], [8.193999, 3.21409, 1.033202], [5.859911, 1.717225, 1.791947], [8.193999, 0.201631, 2.439512], [5.868318, 4.2205, 3.237603], [8.193999, 2.662774, 3.742018], [5.865443, 1.253523, 4.739854], [8.193999, 5.102554, 5.096347], [5.877666, 3.846714, 6.369856], [8.193999, 2.18275, 6.406427], [1.182935, 0.551552, 20.664243], [8.193999, 4.445382, 20.579787], [1.181047, 3.057236, 19.388201], [8.193999, 1.494537, 18.912074], [1.1838, 0.056039, 18.039576], [8.193999, 4.021559, 17.438714], [1.183547, 2.553691, 16.684689], [8.193999, 1.066054, 15.997384], [1.181085, 5.049493, 15.288981], [8.193999, 3.57348, 14.579822], [1.1818, 2.065339, 13.881889], [8.193999, 0.582946, 13.171254], [1.183009, 4.562322, 12.47254], [8.193999, 3.077583, 11.788895], [1.174668, 1.590398, 11.026675], [8.193999, 5.563786, 10.389249], [1.169538, 4.106739, 9.570772], [8.193999, 2.544838, 9.073131], [1.169964, 1.150617, 7.999359], [8.193999, 5.01711, 7.75887]]}}, {"cell": "Σ11(332) tilt boundary with one Mg", "site": "in place of one Ta, with the grains slid, 14 neighbours at 2.90–3.58 Å and the next at 4.01", "energy_from_the_grain_eV": -0.429, "k_mesh": [4, 6, 1], "energy_eV": -787518.7701256837, "stress_GPa": [[-1.4299, -0.0, -0.0], [-0.0, -0.3083, -0.1211], [-0.0, -0.1211, 0.3358]], "total_site_moment_bohr_magnetons": 0.0, "start_made_by": "relaxation in the learned potential PET-OMat", "start_angstrom": {"symbols": ["Ta", "Ta", "Ta", "Ta", "Ta", "Ta", "Ta", "Ta", "Ta", "Ta", "Ta", "Ta", "Ta", "Ta", "Ta", "Ta", "Ta", "Ta", "Ta", "Ta", "Ta", "Ta", "Ta", "Ta", "Ta", "Ta", "Ta", "Ta", "Ta", "Ta", "Ta", "Ta", "Ta", "Ta", "Ta", "Ta", "Ta", "Ta", "Ta", "Ta", "Ta", "Ta", "Ta", "Ta", "Ta", "Ta", "Ta", "Ta", "Ta", "Ta", "Ta", "Ta", "Ta", "Ta", "Ta", "Ta", "Ta", "Ta", "Ta", "Ta", "Ta", "Ta", "Ta", "Ta", "Ta", "Ta", "Ta", "Ta", "Ta", "Ta", "Ta", "Ta", "Ta", "Ta", "Mg", "Ta", "Ta", "Ta", "Ta", "Ta"], "cell": [[9.348517, 0.0, 0.0], [0.0, 5.481054, 0.0], [0.0, 0.0, 28.438871]], "positions": [[5.856869, 3.036903, 22.227191], [8.193905, 1.460123, 21.737854], [5.856869, 0.536, 23.498962], [8.194028, 4.447951, 23.391527], [5.856869, 3.279448, 24.836722], [8.194008, 1.704526, 25.032543], [5.856869, 5.784973, 26.142251], [8.193997, 4.216261, 26.626162], [5.856869, 2.777041, 27.486605], [8.193354, 1.251682, 28.079708], [1.18261, 5.258769, 0.398613], [3.520481, 3.760989, 1.078867], [1.18261, 2.258588, 1.781053], [3.521019, 0.783249, 2.507956], [1.18261, 4.753481, 3.181776], [3.525231, 3.286253, 3.910008], [1.18261, 1.771263, 4.607245], [3.522535, 5.778625, 5.324365], [1.18261, 4.295432, 6.078252], [3.510231, 2.773269, 6.645844], [5.856869, 0.023058, 20.874441], [3.519317, 3.978438, 20.341739], [5.856869, 2.498094, 19.553235], [3.519443, 1.01762, 18.840773], [5.856869, -0.492372, 18.1457], [3.523675, 3.518095, 17.416006], [5.856869, 2.008637, 16.741261], [3.519482, 0.535316, 16.010269], [5.856869, 4.512607, 15.327803], [3.512122, 3.013839, 14.626609], [5.856869, 1.548001, 13.856183], [3.533813, -0.00418, 13.282242], [5.856869, 4.074573, 12.427532], [3.605706, 2.47389, 11.943195], [5.856869, 1.001074, 10.726905], [3.439966, 4.963057, 10.632595], [5.856869, 3.75242, 9.293064], [3.481349, 2.254433, 9.24632], [5.856869, 1.355181, 7.515213], [3.579153, 5.224797, 8.013378], [1.18261, 3.03697, 22.226625], [3.519833, 1.460123, 21.737854], [1.18261, 0.535966, 23.4979], [3.519709, 4.447951, 23.391527], [1.18261, 3.279216, 24.836567], [3.519729, 1.704526, 25.032543], [1.18261, 5.784557, 26.141276], [3.519741, 4.216261, 26.626162], [1.18261, 2.775903, 27.486668], [3.520383, 1.251682, 28.079708], [5.856869, 5.259557, 0.399269], [8.193256, 3.760989, 1.078867], [5.856869, 2.260576, 1.783615], [8.192719, 0.783249, 2.507956], [5.856869, 4.759055, 3.187002], [8.188506, 3.286253, 3.910008], [5.856869, 1.776949, 4.612594], [8.191202, 5.778625, 5.324365], [5.856869, 4.298984, 6.115821], [8.203507, 2.773269, 6.645844], [1.18261, 0.022958, 20.873009], [8.19442, 3.978438, 20.341739], [1.18261, 2.497616, 19.552384], [8.194294, 1.01762, 18.840773], [1.18261, -0.496623, 18.143895], [8.190062, 3.518095, 17.416006], [1.18261, 2.004707, 16.743336], [8.194256, 0.535316, 16.010269], [1.18261, 4.502156, 15.309525], [8.201615, 3.013839, 14.626609], [1.18261, 1.525591, 13.89585], [8.179924, -0.00418, 13.282242], [1.18261, 4.01637, 12.423525], [8.108032, 2.47389, 11.943195], [1.18261, 1.261021, 10.871986], [8.273771, 4.963057, 10.632595], [1.18261, 3.922883, 9.016543], [8.232388, 2.254433, 9.24632], [1.18261, 1.304286, 7.513451], [8.134584, 5.224797, 8.013378]]}, "relaxed_by_dft_angstrom": {"symbols": ["Ta", "Ta", "Ta", "Ta", "Ta", "Ta", "Ta", "Ta", "Ta", "Ta", "Ta", "Ta", "Ta", "Ta", "Ta", "Ta", "Ta", "Ta", "Ta", "Ta", "Ta", "Ta", "Ta", "Ta", "Ta", "Ta", "Ta", "Ta", "Ta", "Ta", "Ta", "Ta", "Ta", "Ta", "Ta", "Ta", "Ta", "Ta", "Ta", "Ta", "Ta", "Ta", "Ta", "Ta", "Ta", "Ta", "Ta", "Ta", "Ta", "Ta", "Ta", "Ta", "Ta", "Ta", "Ta", "Ta", "Ta", "Ta", "Ta", "Ta", "Ta", "Ta", "Ta", "Ta", "Ta", "Ta", "Ta", "Ta", "Ta", "Ta", "Ta", "Ta", "Ta", "Ta", "Mg", "Ta", "Ta", "Ta", "Ta", "Ta"], "cell": [[9.348517, 0.0, 0.0], [0.0, 5.481054, 0.0], [0.0, 0.0, 28.438871]], "positions": [[5.856869, 3.022235, 22.250764], [8.194036, 1.469604, 21.749393], [5.856869, 0.531184, 23.526967], [8.194333, 4.429192, 23.391884], [5.856869, 3.279852, 24.857953], [8.194021, 1.691192, 24.971897], [5.856869, 5.767479, 26.131549], [8.194294, 4.207219, 26.623251], [5.856869, 2.757845, 27.481873], [8.195447, 1.243911, 28.091068], [1.18261, 5.244844, 0.399063], [3.518533, 3.75446, 1.093815], [1.18261, 2.251242, 1.79811], [3.517765, 0.76713, 2.505082], [1.18261, 4.738147, 3.198267], [3.523079, 3.259511, 3.906797], [1.18261, 1.748218, 4.620409], [3.524972, 5.745019, 5.301457], [1.18261, 4.268134, 6.03545], [3.519781, 2.753972, 6.659273], [5.856869, 0.020746, 20.89931], [3.518973, 3.991737, 20.282494], [5.856869, 2.513145, 19.54247], [3.518017, 1.026207, 18.840264], [5.856869, -0.473787, 18.146567], [3.523163, 3.525654, 17.432211], [5.856869, 2.016934, 16.746786], [3.521674, 0.543396, 16.024354], [5.856869, 4.513395, 15.343899], [3.515291, 3.0341, 14.631997], [5.856869, 1.557231, 13.876237], [3.544678, 0.039105, 13.262546], [5.856869, 4.110052, 12.43475], [3.605594, 2.5239, 11.93392], [5.856869, 1.06714, 10.73825], [3.470908, 4.968889, 10.627371], [5.856869, 3.785248, 9.242363], [3.485146, 2.24713, 9.267074], [5.856869, 1.33149, 7.527437], [3.572139, 5.214991, 8.018409], [1.18261, 3.027382, 22.249318], [3.519702, 1.469604, 21.749393], [1.18261, 0.534419, 23.520991], [3.519405, 4.429192, 23.391884], [1.18261, 3.277007, 24.857194], [3.519716, 1.691192, 24.971897], [1.18261, 5.767592, 26.126999], [3.519443, 4.207219, 26.623251], [1.18261, 2.756593, 27.480488], [3.518291, 1.243911, 28.091068], [5.856869, 5.247154, 0.39779], [8.195204, 3.75446, 1.093815], [5.856869, 2.252068, 1.796941], [8.195973, 0.76713, 2.505082], [5.856869, 4.745576, 3.19011], [8.190658, 3.259511, 3.906797], [5.856869, 1.754658, 4.6084], [8.188765, 5.745019, 5.301457], [5.856869, 4.270599, 6.035997], [8.193956, 2.753972, 6.659273], [1.18261, 0.02019, 20.894858], [8.194764, 3.991737, 20.282494], [1.18261, 2.513603, 19.537308], [8.19572, 1.026207, 18.840264], [1.18261, -0.47711, 18.136819], [8.190575, 3.525654, 17.432211], [1.18261, 2.017681, 16.740373], [8.192063, 0.543396, 16.024354], [1.18261, 4.522029, 15.315603], [8.198446, 3.0341, 14.631997], [1.18261, 1.562896, 13.90511], [8.169059, 0.039105, 13.262546], [1.18261, 4.057449, 12.414444], [8.108143, 2.5239, 11.93392], [1.18261, 1.255163, 10.86021], [8.242829, 4.968889, 10.627371], [1.18261, 3.938073, 9.046395], [8.228591, 2.24713, 9.267074], [1.18261, 1.271906, 7.563828], [8.141599, 5.214991, 8.018409]]}}, {"cell": "clean Σ5(310) tilt boundary", "k_mesh": [3, 3, 2], "energy_eV": -1073966.1591123475, "stress_GPa": [[4.445, -0.6152, -0.0], [-0.6152, 2.4712, -0.0], [-0.0, -0.0, -0.3537]], "total_site_moment_bohr_magnetons": 0.0, "start_made_by": "relaxation in the learned potential PET-OMat", "start_angstrom": {"symbols": ["Ta", "Ta", "Ta", "Ta", "Ta", "Ta", "Ta", "Ta", "Ta", "Ta", "Ta", "Ta", "Ta", "Ta", "Ta", "Ta", "Ta", "Ta", "Ta", "Ta", "Ta", "Ta", "Ta", "Ta", "Ta", "Ta", "Ta", "Ta", "Ta", "Ta", "Ta", "Ta", "Ta", "Ta", "Ta", "Ta", "Ta", "Ta", "Ta", "Ta", "Ta", "Ta", "Ta", "Ta", "Ta", "Ta", "Ta", "Ta", "Ta", "Ta", "Ta", "Ta", "Ta", "Ta", "Ta", "Ta", "Ta", "Ta", "Ta", "Ta", "Ta", "Ta", "Ta", "Ta", "Ta", "Ta", "Ta", "Ta", "Ta", "Ta", "Ta", "Ta", "Ta", "Ta", "Ta", "Ta", "Ta", "Ta", "Ta", "Ta", "Ta", "Ta", "Ta", "Ta", "Ta", "Ta", "Ta", "Ta", "Ta", "Ta", "Ta", "Ta", "Ta", "Ta", "Ta", "Ta", "Ta", "Ta", "Ta", "Ta", "Ta", "Ta", "Ta", "Ta", "Ta", "Ta", "Ta", "Ta"], "cell": [[9.9156, 0.0, 0.0], [0.0, 10.45196, 0.0], [0.0, 0.0, 19.384134]], "positions": [[1.905677, 3.169323, 15.113275], [3.270764, 1.072866, 16.340495], [3.306898, 4.195458, 17.277204], [1.675744, 2.128927, 18.342843], [9.922451, 0.007897, 19.390489], [3.295758, 3.112848, 1.054], [1.664604, 1.046316, 2.11964], [1.700738, 4.168909, 3.056348], [3.065825, 2.072451, 4.283569], [1.079377, 0.556333, 13.975636], [4.097064, 3.685856, 12.748415], [2.480598, 1.582468, 11.811707], [2.502044, 4.741917, 10.746067], [0.833151, 2.620887, 9.698422], [2.469458, 0.499858, 8.650776], [2.490904, 3.659306, 7.585136], [0.874438, 1.555919, 6.648428], [3.892125, 4.685441, 5.421208], [3.558277, 8.395303, 15.113275], [4.923364, 6.298846, 16.340495], [4.959498, 9.421438, 17.277204], [3.328344, 7.354907, 18.342843], [1.659451, 5.233877, 19.390489], [4.948358, 8.338828, 1.054], [3.317204, 6.272296, 2.11964], [3.353338, 9.394889, 3.056348], [4.718425, 7.298431, 4.283569], [2.731977, 5.782313, 13.975636], [5.749664, 8.911836, 12.748415], [4.133198, 6.808448, 11.811707], [4.154644, 9.967897, 10.746067], [2.485751, 7.846867, 9.698422], [4.122058, 5.725838, 8.650776], [4.143504, 8.885286, 7.585136], [2.527038, 6.781899, 6.648428], [5.544725, 9.911421, 5.421208], [5.210877, 3.169323, 15.113275], [6.575964, 1.072866, 16.340495], [6.612098, 4.195458, 17.277204], [4.980944, 2.128927, 18.342843], [3.312051, 0.007897, 19.390489], [6.600958, 3.112848, 1.054], [4.969804, 1.046316, 2.11964], [5.005938, 4.168909, 3.056348], [6.371025, 2.072451, 4.283569], [4.384577, 0.556333, 13.975636], [7.402264, 3.685856, 12.748415], [5.785798, 1.582468, 11.811707], [5.807244, 4.741917, 10.746067], [4.138351, 2.620887, 9.698422], [5.774658, 0.499858, 8.650776], [5.796104, 3.659306, 7.585136], [4.179638, 1.555919, 6.648428], [7.197325, 4.685441, 5.421208], [6.863477, 8.395303, 15.113275], [8.228564, 6.298846, 16.340495], [8.264698, 9.421438, 17.277204], [6.633544, 7.354907, 18.342843], [4.964651, 5.233877, 19.390489], [8.253558, 8.338828, 1.054], [6.622404, 6.272296, 2.11964], [6.658538, 9.394889, 3.056348], [8.023625, 7.298431, 4.283569], [6.037177, 5.782313, 13.975636], [9.054864, 8.911836, 12.748415], [7.438398, 6.808448, 11.811707], [7.459844, 9.967897, 10.746067], [5.790951, 7.846867, 9.698422], [7.427258, 5.725838, 8.650776], [7.448704, 8.885286, 7.585136], [5.832238, 6.781899, 6.648428], [8.849925, 9.911421, 5.421208], [8.516077, 3.169323, 15.113275], [9.881164, 1.072866, 16.340495], [9.917298, 4.195458, 17.277204], [8.286144, 2.128927, 18.342843], [6.617251, 0.007897, 19.390489], [9.906158, 3.112848, 1.054], [8.275004, 1.046316, 2.11964], [8.311138, 4.168909, 3.056348], [9.676225, 2.072451, 4.283569], [7.689777, 0.556333, 13.975636], [0.791864, 3.685856, 12.748415], [9.090998, 1.582468, 11.811707], [9.112444, 4.741917, 10.746067], [7.443551, 2.620887, 9.698422], [9.079858, 0.499858, 8.650776], [9.101304, 3.659306, 7.585136], [7.484838, 1.555919, 6.648428], [0.586925, 4.685441, 5.421208], [0.253077, 8.395303, 15.113275], [1.618164, 6.298846, 16.340495], [1.654298, 9.421438, 17.277204], [0.023144, 7.354907, 18.342843], [8.269851, 5.233877, 19.390489], [1.643158, 8.338828, 1.054], [9.927604, 6.272296, 2.11964], [0.048138, 9.394889, 3.056348], [1.413225, 7.298431, 4.283569], [9.342377, 5.782313, 13.975636], [2.444464, 8.911836, 12.748415], [0.827998, 6.808448, 11.811707], [0.849444, 9.967897, 10.746067], [9.096151, 7.846867, 9.698422], [0.816858, 5.725838, 8.650776], [0.838304, 8.885286, 7.585136], [9.137438, 6.781899, 6.648428], [2.239525, 9.911421, 5.421208]]}, "relaxed_by_dft_angstrom": {"symbols": ["Ta", "Ta", "Ta", "Ta", "Ta", "Ta", "Ta", "Ta", "Ta", "Ta", "Ta", "Ta", "Ta", "Ta", "Ta", "Ta", "Ta", "Ta", "Ta", "Ta", "Ta", "Ta", "Ta", "Ta", "Ta", "Ta", "Ta", "Ta", "Ta", "Ta", "Ta", "Ta", "Ta", "Ta", "Ta", "Ta", "Ta", "Ta", "Ta", "Ta", "Ta", "Ta", "Ta", "Ta", "Ta", "Ta", "Ta", "Ta", "Ta", "Ta", "Ta", "Ta", "Ta", "Ta", "Ta", "Ta", "Ta", "Ta", "Ta", "Ta", "Ta", "Ta", "Ta", "Ta", "Ta", "Ta", "Ta", "Ta", "Ta", "Ta", "Ta", "Ta", "Ta", "Ta", "Ta", "Ta", "Ta", "Ta", "Ta", "Ta", "Ta", "Ta", "Ta", "Ta", "Ta", "Ta", "Ta", "Ta", "Ta", "Ta", "Ta", "Ta", "Ta", "Ta", "Ta", "Ta", "Ta", "Ta", "Ta", "Ta", "Ta", "Ta", "Ta", "Ta", "Ta", "Ta", "Ta", "Ta"], "cell": [[9.9156, 0.0, 0.0], [0.0, 10.45196, 0.0], [0.0, 0.0, 19.384134]], "positions": [[1.894236, 3.07881, 15.076923], [3.283706, 1.064273, 16.367725], [3.313852, 4.16955, 17.258926], [1.668382, 2.124021, 18.364263], [9.922451, 0.007897, 19.390489], [3.30312, 3.117753, 1.03258], [1.65765, 1.072225, 2.137918], [1.687796, 4.177501, 3.029118], [3.077266, 2.162964, 4.31992], [1.067936, 0.46582, 14.011987], [4.110006, 3.677263, 12.721185], [2.487552, 1.55656, 11.829985], [2.494682, 4.737011, 10.724647], [0.833151, 2.620887, 9.698422], [2.47682, 0.504763, 8.672196], [2.48395, 3.685215, 7.566859], [0.861496, 1.564511, 6.675658], [3.903566, 4.775954, 5.384856], [3.546836, 8.30479, 15.076923], [4.936306, 6.290253, 16.367725], [4.966452, 9.39553, 17.258926], [3.320982, 7.350001, 18.364263], [1.659451, 5.233877, 19.390489], [4.95572, 8.343733, 1.03258], [3.31025, 6.298205, 2.137918], [3.340396, 9.403481, 3.029118], [4.729866, 7.388944, 4.31992], [2.720536, 5.6918, 14.011987], [5.762606, 8.903243, 12.721185], [4.140152, 6.78254, 11.829985], [4.147282, 9.962991, 10.724647], [2.485751, 7.846867, 9.698422], [4.12942, 5.730743, 8.672196], [4.13655, 8.911195, 7.566859], [2.514096, 6.790491, 6.675658], [5.556166, 10.001934, 5.384856], [5.199436, 3.07881, 15.076923], [6.588906, 1.064273, 16.367725], [6.619052, 4.16955, 17.258926], [4.973582, 2.124021, 18.364263], [3.312051, 0.007897, 19.390489], [6.60832, 3.117753, 1.03258], [4.96285, 1.072225, 2.137918], [4.992996, 4.177501, 3.029118], [6.382466, 2.162964, 4.31992], [4.373136, 0.46582, 14.011987], [7.415206, 3.677263, 12.721185], [5.792752, 1.55656, 11.829985], [5.799882, 4.737011, 10.724647], [4.138351, 2.620887, 9.698422], [5.78202, 0.504763, 8.672196], [5.78915, 3.685215, 7.566859], [4.166696, 1.564511, 6.675658], [7.208766, 4.775954, 5.384856], [6.852036, 8.30479, 15.076923], [8.241506, 6.290253, 16.367725], [8.271652, 9.39553, 17.258926], [6.626182, 7.350001, 18.364263], [4.964651, 5.233877, 19.390489], [8.26092, 8.343733, 1.03258], [6.61545, 6.298205, 2.137918], [6.645596, 9.403481, 3.029118], [8.035066, 7.388944, 4.31992], [6.025736, 5.6918, 14.011987], [9.067806, 8.903243, 12.721185], [7.445352, 6.78254, 11.829985], [7.452482, 9.962991, 10.724647], [5.790951, 7.846867, 9.698422], [7.43462, 5.730743, 8.672196], [7.44175, 8.911195, 7.566859], [5.819296, 6.790491, 6.675658], [8.861366, 10.001934, 5.384856], [8.504636, 3.07881, 15.076923], [9.894106, 1.064273, 16.367725], [9.924252, 4.16955, 17.258926], [8.278782, 2.124021, 18.364263], [6.617251, 0.007897, 19.390489], [9.91352, 3.117753, 1.03258], [8.26805, 1.072225, 2.137918], [8.298196, 4.177501, 3.029118], [9.687666, 2.162964, 4.31992], [7.678336, 0.46582, 14.011987], [0.804806, 3.677263, 12.721185], [9.097952, 1.55656, 11.829985], [9.105082, 4.737011, 10.724647], [7.443551, 2.620887, 9.698422], [9.08722, 0.504763, 8.672196], [9.09435, 3.685215, 7.566859], [7.471896, 1.564511, 6.675658], [0.598366, 4.775954, 5.384856], [0.241636, 8.30479, 15.076923], [1.631106, 6.290253, 16.367725], [1.661252, 9.39553, 17.258926], [0.015782, 7.350001, 18.364263], [8.269851, 5.233877, 19.390489], [1.65052, 8.343733, 1.03258], [9.92065, 6.298205, 2.137918], [0.035196, 9.403481, 3.029118], [1.424666, 7.388944, 4.31992], [9.330936, 5.6918, 14.011987], [2.457406, 8.903243, 12.721185], [0.834952, 6.78254, 11.829985], [0.842082, 9.962991, 10.724647], [9.096151, 7.846867, 9.698422], [0.82422, 5.730743, 8.672196], [0.83135, 8.911195, 7.566859], [9.124496, 6.790491, 6.675658], [2.250966, 10.001934, 5.384856]]}}, {"cell": "Σ5(310) tilt boundary with one Mg", "site": "in place of one Ta, 0.1 Å from site 2, 13 neighbours at 2.77–3.64 Å and the next at 4.43", "energy_from_the_grain_eV": -0.417, "k_mesh": [3, 3, 2], "energy_eV": -1065947.5409838804, "stress_GPa": [[3.9579, -0.4, 0.1456], [-0.4, 2.0739, 0.006], [0.1456, 0.006, -0.4779]], "total_site_moment_bohr_magnetons": 0.0, "start_made_by": "relaxation in the learned potential PET-OMat", "start_angstrom": {"symbols": ["Ta", "Ta", "Ta", "Ta", "Ta", "Ta", "Ta", "Ta", "Ta", "Ta", "Ta", "Ta", "Ta", "Ta", "Ta", "Ta", "Mg", "Ta", "Ta", "Ta", "Ta", "Ta", "Ta", "Ta", "Ta", "Ta", "Ta", "Ta", "Ta", "Ta", "Ta", "Ta", "Ta", "Ta", "Ta", "Ta", "Ta", "Ta", "Ta", "Ta", "Ta", "Ta", "Ta", "Ta", "Ta", "Ta", "Ta", "Ta", "Ta", "Ta", "Ta", "Ta", "Ta", "Ta", "Ta", "Ta", "Ta", "Ta", "Ta", "Ta", "Ta", "Ta", "Ta", "Ta", "Ta", "Ta", "Ta", "Ta", "Ta", "Ta", "Ta", "Ta", "Ta", "Ta", "Ta", "Ta", "Ta", "Ta", "Ta", "Ta", "Ta", "Ta", "Ta", "Ta", "Ta", "Ta", "Ta", "Ta", "Ta", "Ta", "Ta", "Ta", "Ta", "Ta", "Ta", "Ta", "Ta", "Ta", "Ta", "Ta", "Ta", "Ta", "Ta", "Ta", "Ta", "Ta", "Ta", "Ta"], "cell": [[9.9156, 0.0, 0.0], [0.0, 10.45196, 0.0], [0.0, 0.0, 19.384134]], "positions": [[1.902762, 3.079306, 15.084068], [3.284806, 1.062825, 16.376055], [3.312468, 4.169488, 17.26836], [1.667323, 2.122617, 18.369733], [9.92294, 0.007698, 19.395934], [3.300606, 3.111439, 1.049984], [1.636109, 1.090312, 2.159103], [1.69915, 4.13993, 3.078725], [3.263095, 2.090075, 4.249527], [1.072222, 0.472557, 14.021887], [4.10765, 3.678475, 12.726487], [2.484086, 1.556585, 11.827459], [2.489617, 4.730956, 10.721288], [0.834972, 2.62226, 9.718869], [2.508165, 0.47059, 8.74059], [2.455794, 3.726007, 7.572592], [0.870804, 1.53357, 6.657652], [3.88386, 4.774882, 5.390976], [3.554765, 8.304558, 15.082997], [4.936478, 6.288083, 16.373214], [4.967863, 9.393163, 17.26215], [3.320021, 7.346218, 18.369024], [1.65743, 5.230732, 19.395233], [4.962429, 8.335611, 1.02913], [3.30705, 6.28029, 2.146297], [3.335832, 9.422335, 3.008946], [4.647775, 7.437145, 4.351854], [2.726063, 5.692582, 14.021807], [5.766664, 8.904687, 12.729878], [4.137771, 6.778524, 11.837337], [4.154404, 9.955772, 10.749952], [2.486533, 7.857206, 9.707286], [4.139728, 5.74064, 8.677756], [4.156754, 8.901985, 7.578251], [2.507012, 6.796755, 6.696386], [5.503087, 10.06938, 5.365669], [5.197992, 3.084246, 15.081285], [6.588951, 1.063888, 16.366669], [6.618642, 4.168436, 17.261254], [4.972792, 2.122905, 18.363543], [3.306809, 0.00447, 19.390328], [6.599885, 3.119848, 1.01737], [4.99637, 1.057288, 2.120979], [4.997897, 4.172908, 3.04102], [6.44834, 2.156383, 4.301774], [4.36622, 0.47294, 14.019458], [7.414567, 3.679199, 12.730324], [5.794353, 1.55899, 11.846013], [5.796085, 4.739016, 10.733971], [4.132735, 2.625246, 9.699726], [5.787045, 0.511081, 8.687763], [5.776553, 3.698554, 7.572267], [4.139575, 1.580733, 6.721426], [7.292978, 4.752346, 5.424254], [6.858355, 8.305627, 15.081974], [8.242212, 6.288863, 16.376031], [8.271969, 9.395509, 17.263096], [6.62483, 7.349092, 18.369701], [4.959026, 5.233442, 19.398126], [8.261885, 8.337784, 1.041333], [6.595118, 6.310768, 2.149916], [6.647029, 9.370639, 3.047865], [8.105432, 7.367067, 4.312772], [6.024032, 5.698384, 14.01679], [9.068094, 8.89954, 12.732764], [7.447903, 6.781192, 11.833879], [7.446381, 9.959815, 10.741523], [5.792192, 7.843676, 9.703311], [7.416044, 5.749403, 8.680512], [7.435586, 8.942097, 7.558795], [5.832795, 6.78902, 6.652141], [8.776362, 10.037525, 5.320591], [8.507992, 3.083819, 15.082527], [9.894275, 1.063811, 16.371316], [9.927515, 4.167464, 17.265112], [8.280183, 2.123857, 18.361241], [6.618178, 0.002121, 19.385799], [9.923764, 3.11775, 1.041221], [8.270341, 1.063486, 2.130442], [8.263651, 4.201538, 2.99386], [9.617546, 2.254403, 4.267565], [7.690184, 0.471807, 14.019984], [0.802268, 3.681849, 12.739566], [9.099363, 1.556757, 11.830523], [9.105597, 4.732072, 10.726217], [7.437381, 2.624017, 9.713481], [9.069948, 0.503955, 8.716789], [9.09421, 3.727175, 7.614277], [7.484144, 1.591471, 6.696305], [0.479683, 4.846572, 5.359769], [0.243214, 8.30929, 15.084653], [1.632468, 6.289744, 16.372527], [1.661878, 9.393999, 17.266082], [0.015596, 7.348706, 18.369985], [8.269695, 5.233332, 19.387518], [1.640772, 8.338061, 1.031816], [9.937957, 6.289308, 2.13805], [0.045142, 9.410039, 3.042271], [1.454635, 7.387598, 4.317687], [9.327187, 5.700479, 14.018817], [2.454857, 8.897818, 12.739369], [0.836066, 6.779424, 11.839927], [0.843734, 9.960496, 10.736763], [9.097391, 7.868593, 9.698236], [0.825692, 5.738912, 8.694985], [0.835209, 8.946696, 7.565858], [9.124984, 6.826229, 6.717803], [2.369149, 9.915344, 5.414327]]}, "relaxed_by_dft_angstrom": {"symbols": ["Ta", "Ta", "Ta", "Ta", "Ta", "Ta", "Ta", "Ta", "Ta", "Ta", "Ta", "Ta", "Ta", "Ta", "Ta", "Ta", "Mg", "Ta", "Ta", "Ta", "Ta", "Ta", "Ta", "Ta", "Ta", "Ta", "Ta", "Ta", "Ta", "Ta", "Ta", "Ta", "Ta", "Ta", "Ta", "Ta", "Ta", "Ta", "Ta", "Ta", "Ta", "Ta", "Ta", "Ta", "Ta", "Ta", "Ta", "Ta", "Ta", "Ta", "Ta", "Ta", "Ta", "Ta", "Ta", "Ta", "Ta", "Ta", "Ta", "Ta", "Ta", "Ta", "Ta", "Ta", "Ta", "Ta", "Ta", "Ta", "Ta", "Ta", "Ta", "Ta", "Ta", "Ta", "Ta", "Ta", "Ta", "Ta", "Ta", "Ta", "Ta", "Ta", "Ta", "Ta", "Ta", "Ta", "Ta", "Ta", "Ta", "Ta", "Ta", "Ta", "Ta", "Ta", "Ta", "Ta", "Ta", "Ta", "Ta", "Ta", "Ta", "Ta", "Ta", "Ta", "Ta", "Ta", "Ta", "Ta"], "cell": [[9.9156, 0.0, 0.0], [0.0, 10.45196, 0.0], [0.0, 0.0, 19.384134]], "positions": [[1.992564, 3.039375, 15.079809], [3.305923, 1.049823, 16.411234], [3.306988, 4.200633, 17.283488], [1.673575, 2.134306, 18.381328], [9.933625, 0.027974, 19.40719], [3.31261, 3.120929, 1.065469], [1.647962, 1.113333, 2.17432], [1.746935, 4.158442, 3.106337], [3.332113, 2.080097, 4.24134], [1.079923, 0.475225, 14.004986], [4.113917, 3.649689, 12.704803], [2.444582, 1.574308, 11.799787], [2.473331, 4.724861, 10.725947], [0.818695, 2.615549, 9.707894], [2.483994, 0.444304, 8.724615], [2.422411, 3.710752, 7.527932], [0.857747, 1.488364, 6.629784], [3.853304, 4.787348, 5.381754], [3.501005, 8.319444, 15.091096], [4.940041, 6.30142, 16.355491], [5.000061, 9.387903, 17.242977], [3.327934, 7.361084, 18.352268], [1.676837, 5.233245, 19.390923], [4.978434, 8.347703, 1.032379], [3.327009, 6.281034, 2.126293], [3.340186, 9.454911, 3.001199], [4.620541, 7.443154, 4.324424], [2.805628, 5.647107, 14.038215], [5.732843, 8.917022, 12.785549], [4.137741, 6.778824, 11.837535], [4.15839, 9.946602, 10.767935], [2.477279, 7.830919, 9.712678], [4.129556, 5.722597, 8.661923], [4.164372, 8.864607, 7.610197], [2.497619, 6.817624, 6.694422], [5.501801, 10.041981, 5.401901], [5.116833, 3.138535, 15.117862], [6.575205, 1.080915, 16.33527], [6.610608, 4.181452, 17.268941], [4.995691, 2.137248, 18.362083], [3.322347, 0.013851, 19.388729], [6.614488, 3.127627, 1.02242], [5.027997, 1.058837, 2.103257], [5.031532, 4.189381, 3.051438], [6.498679, 2.120137, 4.263718], [4.247865, 0.529202, 13.989444], [7.40431, 3.674202, 12.708628], [5.792794, 1.543944, 11.851807], [5.784827, 4.726553, 10.715427], [4.107892, 2.6152, 9.686769], [5.768589, 0.496982, 8.70053], [5.745691, 3.684632, 7.559981], [4.103969, 1.558048, 6.736224], [7.328291, 4.714941, 5.443531], [6.956503, 8.26182, 15.082955], [8.267839, 6.271346, 16.415575], [8.262967, 9.429499, 17.283344], [6.630206, 7.362796, 18.374161], [4.974406, 5.248823, 19.398021], [8.278516, 8.349869, 1.059589], [6.597827, 6.334268, 2.152138], [6.655414, 9.383226, 3.069914], [8.188872, 7.348739, 4.284753], [6.048316, 5.692529, 14.010907], [9.090546, 8.87119, 12.711875], [7.409698, 6.80075, 11.81474], [7.426795, 9.954696, 10.757407], [5.782018, 7.834116, 9.71418], [7.388167, 5.736175, 8.66946], [7.416163, 8.932762, 7.577458], [5.84046, 6.78567, 6.626563], [8.68571, 10.057328, 5.299729], [8.46391, 3.095905, 15.083155], [9.898163, 1.076132, 16.359043], [9.958848, 4.159329, 17.248682], [8.289028, 2.139227, 18.35215], [6.636361, 0.010159, 19.385175], [9.949353, 3.127201, 1.055361], [8.295052, 1.055654, 2.131835], [8.269835, 4.25421, 2.987628], [9.551672, 2.290943, 4.281918], [7.768554, 0.422053, 14.031569], [0.764676, 3.695274, 12.789396], [9.096512, 1.558898, 11.829773], [9.104297, 4.730008, 10.732044], [7.429211, 2.610492, 9.709217], [9.051725, 0.478115, 8.710425], [9.09507, 3.705949, 7.622209], [7.442031, 1.594995, 6.710429], [0.443182, 4.872054, 5.365725], [0.160543, 8.365806, 15.126695], [1.617594, 6.306751, 16.342969], [1.65269, 9.409555, 17.275578], [0.038447, 7.363563, 18.369797], [8.287359, 5.242524, 19.386606], [1.651088, 8.356473, 1.036055], [9.982061, 6.288296, 2.114863], [0.089893, 9.42291, 3.06175], [1.50219, 7.349898, 4.279987], [9.214241, 5.755243, 13.995163], [2.446097, 8.892394, 12.722374], [0.84477, 6.75286, 11.853023], [0.836333, 9.954156, 10.725981], [9.093573, 7.856029, 9.701131], [0.821313, 5.714348, 8.690565], [0.814942, 8.926871, 7.553166], [9.075782, 6.817655, 6.74301], [2.447069, 9.859438, 5.446973]]}}, {"cell": "Σ5(310) tilt boundary with one Mg", "site": "in place of one Ta, 0.1 Å from site 1, with like sites only 2.94 Å apart, 12 neighbours at 2.75–3.49 Å and the next at 3.73", "energy_from_the_grain_eV": -0.272, "k_mesh": [3, 3, 2], "energy_eV": -1065947.3971422731, "stress_GPa": [[3.8553, -0.4002, 0.0422], [-0.4002, 1.9226, -0.0752], [0.0422, -0.0752, -0.3766]], "total_site_moment_bohr_magnetons": 0.0, "start_made_by": "relaxation in the learned potential PET-OMat", "start_angstrom": {"symbols": ["Ta", "Ta", "Ta", "Ta", "Ta", "Ta", "Ta", "Ta", "Ta", "Ta", "Ta", "Ta", "Ta", "Ta", "Ta", "Ta", "Ta", "Ta", "Ta", "Ta", "Ta", "Ta", "Ta", "Ta", "Ta", "Ta", "Ta", "Ta", "Ta", "Ta", "Ta", "Ta", "Ta", "Ta", "Ta", "Ta", "Ta", "Ta", "Ta", "Ta", "Ta", "Ta", "Ta", "Ta", "Ta", "Ta", "Ta", "Ta", "Ta", "Ta", "Ta", "Ta", "Ta", "Ta", "Ta", "Ta", "Ta", "Ta", "Ta", "Ta", "Ta", "Ta", "Ta", "Ta", "Ta", "Ta", "Ta", "Ta", "Ta", "Ta", "Ta", "Ta", "Ta", "Ta", "Ta", "Ta", "Ta", "Ta", "Ta", "Ta", "Ta", "Ta", "Ta", "Ta", "Ta", "Ta", "Ta", "Ta", "Ta", "Ta", "Ta", "Ta", "Ta", "Ta", "Ta", "Ta", "Ta", "Ta", "Ta", "Mg", "Ta", "Ta", "Ta", "Ta", "Ta", "Ta", "Ta", "Ta"], "cell": [[9.9156, 0.0, 0.0], [0.0, 10.45196, 0.0], [0.0, 0.0, 19.384134]], "positions": [[1.99611, 2.997778, 15.029393], [3.283102, 1.072191, 16.397226], [3.286556, 4.199517, 17.250371], [1.649514, 2.150328, 18.377047], [9.90095, 0.031832, 19.414411], [3.285357, 3.137025, 1.03695], [1.63602, 1.097742, 2.149544], [1.678103, 4.189887, 3.033705], [3.079131, 2.174612, 4.333056], [1.07596, 0.417503, 14.027815], [4.154699, 3.637042, 12.6897], [2.505485, 1.53453, 11.840192], [2.515678, 4.714658, 10.718995], [0.853967, 2.609822, 9.722459], [2.493748, 0.500283, 8.677633], [2.501225, 3.673853, 7.566065], [0.881752, 1.552401, 6.668701], [3.928001, 4.775369, 5.397344], [3.512686, 8.297015, 15.105189], [4.929213, 6.304634, 16.39047], [4.929503, 9.421032, 17.286991], [3.278089, 7.355639, 18.361407], [1.635937, 5.246914, 19.379839], [4.934406, 8.357177, 1.041172], [3.289864, 6.313288, 2.139308], [3.321077, 9.424108, 3.020308], [4.685604, 7.428174, 4.337004], [2.861896, 5.612886, 14.015814], [5.778742, 8.884396, 12.724357], [4.158087, 6.777393, 11.795649], [4.168244, 9.9604, 10.733488], [2.518314, 7.844286, 9.680888], [4.155442, 5.717781, 8.655499], [4.166078, 8.897363, 7.567471], [2.528172, 6.782011, 6.669709], [5.558044, 10.013773, 5.394742], [5.170766, 3.120386, 15.08527], [6.565689, 1.088976, 16.362888], [6.62416, 4.192929, 17.260385], [4.966091, 2.153921, 18.375464], [3.289256, 0.026453, 19.403491], [6.590711, 3.13622, 1.037786], [4.950429, 1.090303, 2.147657], [4.98047, 4.195232, 3.028351], [6.371004, 2.184815, 4.334241], [4.353411, 0.451241, 14.028298], [7.407135, 3.672554, 12.737624], [5.830934, 1.526798, 11.84744], [5.830558, 4.724867, 10.715282], [4.163859, 2.604512, 9.700051], [5.80894, 0.500146, 8.682274], [5.816033, 3.67624, 7.571272], [4.183617, 1.56478, 6.685539], [7.267237, 4.751483, 5.410643], [6.746035, 8.351352, 15.158234], [8.204575, 6.331472, 16.421542], [8.230959, 9.421313, 17.293272], [6.594773, 7.370909, 18.392791], [4.941094, 5.249925, 19.403161], [8.240321, 8.361791, 1.054285], [6.592851, 6.321517, 2.149916], [6.633131, 9.412704, 3.042445], [8.045305, 7.394188, 4.326216], [5.944086, 5.739034, 14.001109], [9.088549, 8.86864, 12.709461], [7.433623, 6.769698, 11.793318], [7.477063, 9.945395, 10.735273], [5.811811, 7.84556, 9.685079], [7.456803, 5.722915, 8.677968], [7.460082, 8.905641, 7.564762], [5.844999, 6.776231, 6.656909], [8.881238, 10.001692, 5.399181], [8.504855, 2.990819, 15.0846], [9.884886, 1.071874, 16.380044], [9.916986, 4.183146, 17.23053], [8.259563, 2.147767, 18.370606], [6.598362, 0.034639, 19.413587], [9.900968, 3.137282, 1.034609], [8.252002, 1.091224, 2.150396], [8.284913, 4.201392, 3.018639], [9.648696, 2.202875, 4.343859], [7.730098, 0.417149, 14.043495], [0.848803, 3.666032, 12.725722], [9.127475, 1.550915, 11.858569], [9.131267, 4.715174, 10.743235], [7.474521, 2.609138, 9.723361], [9.111661, 0.500854, 8.679319], [9.123729, 3.666078, 7.576202], [7.490459, 1.559787, 6.679634], [0.607977, 4.779758, 5.398583], [0.109772, 8.414986, 15.182036], [1.612723, 6.304986, 16.323359], [1.632108, 9.404869, 17.269287], [-0.012737, 7.357838, 18.351362], [8.251379, 5.253241, 19.383313], [1.625299, 8.354348, 1.03325], [9.908311, 6.313155, 2.135387], [0.023862, 9.417766, 3.031623], [1.414094, 7.402788, 4.326], [9.306298, 5.729719, 13.968211], [2.459436, 8.866106, 12.721694], [0.914807, 6.770266, 11.74903], [0.866721, 9.938488, 10.73286], [9.120254, 7.840353, 9.697232], [0.846458, 5.722986, 8.685243], [0.850268, 8.907013, 7.563909], [9.14023, 6.786119, 6.680868], [2.300164, 9.983729, 5.407151]]}, "relaxed_by_dft_angstrom": {"symbols": ["Ta", "Ta", "Ta", "Ta", "Ta", "Ta", "Ta", "Ta", "Ta", "Ta", "Ta", "Ta", "Ta", "Ta", "Ta", "Ta", "Ta", "Ta", "Ta", "Ta", "Ta", "Ta", "Ta", "Ta", "Ta", "Ta", "Ta", "Ta", "Ta", "Ta", "Ta", "Ta", "Ta", "Ta", "Ta", "Ta", "Ta", "Ta", "Ta", "Ta", "Ta", "Ta", "Ta", "Ta", "Ta", "Ta", "Ta", "Ta", "Ta", "Ta", "Ta", "Ta", "Ta", "Ta", "Ta", "Ta", "Ta", "Ta", "Ta", "Ta", "Ta", "Ta", "Ta", "Ta", "Ta", "Ta", "Ta", "Ta", "Ta", "Ta", "Ta", "Ta", "Ta", "Ta", "Ta", "Ta", "Ta", "Ta", "Ta", "Ta", "Ta", "Ta", "Ta", "Ta", "Ta", "Ta", "Ta", "Ta", "Ta", "Ta", "Ta", "Ta", "Ta", "Ta", "Ta", "Ta", "Ta", "Ta", "Ta", "Mg", "Ta", "Ta", "Ta", "Ta", "Ta", "Ta", "Ta", "Ta"], "cell": [[9.9156, 0.0, 0.0], [0.0, 10.45196, 0.0], [0.0, 0.0, 19.384134]], "positions": [[1.986004, 3.0069, 15.066492], [3.29445, 1.050923, 16.407795], [3.274898, 4.201755, 17.276296], [1.6536, 2.138067, 18.378178], [9.907602, 0.014226, 19.414082], [3.277072, 3.117152, 1.042561], [1.635718, 1.09009, 2.157776], [1.698203, 4.162728, 3.072495], [3.178013, 2.115255, 4.300907], [0.995643, 0.4955, 13.971171], [4.167703, 3.644411, 12.686302], [2.494274, 1.553513, 11.818479], [2.503945, 4.733025, 10.728616], [0.844982, 2.63317, 9.714598], [2.480264, 0.512064, 8.677448], [2.479401, 3.706513, 7.557192], [0.893598, 1.5673, 6.652129], [4.004517, 4.746826, 5.409268], [3.608485, 8.264494, 15.081643], [4.933779, 6.26769, 16.390742], [4.959973, 9.411422, 17.284243], [3.291647, 7.349202, 18.359419], [1.641297, 5.235117, 19.383511], [4.94694, 8.339189, 1.057572], [3.279094, 6.302136, 2.150901], [3.315587, 9.426365, 3.019012], [4.65847, 7.435559, 4.344399], [2.836105, 5.601291, 14.002069], [5.766439, 8.896425, 12.739482], [4.146475, 6.797502, 11.812869], [4.155719, 9.971792, 10.743124], [2.52354, 7.858132, 9.683026], [4.149443, 5.728878, 8.650574], [4.164521, 8.894962, 7.575252], [2.537334, 6.781251, 6.645134], [5.474074, 10.054213, 5.388217], [5.071669, 3.137421, 15.124418], [6.566689, 1.088385, 16.336524], [6.641505, 4.165776, 17.245402], [4.979004, 2.140322, 18.3615], [3.300739, 0.009223, 19.398234], [6.599662, 3.12264, 1.024327], [4.977571, 1.056738, 2.128654], [4.973475, 4.189108, 2.999778], [6.330627, 2.192724, 4.326037], [4.315942, 0.467323, 14.00803], [7.352161, 3.658755, 12.778714], [5.820428, 1.525347, 11.83796], [5.833022, 4.746277, 10.729402], [4.15525, 2.629864, 9.699684], [5.81027, 0.509996, 8.684616], [5.834497, 3.681453, 7.588782], [4.167127, 1.600463, 6.709799], [7.293398, 4.729719, 5.430772], [6.801599, 8.351384, 15.143399], [8.208519, 6.308584, 16.421493], [8.214483, 9.418512, 17.327837], [6.608344, 7.347153, 18.391458], [4.946779, 5.237627, 19.400655], [8.237378, 8.335285, 1.060578], [6.596713, 6.311671, 2.156518], [6.659975, 9.387296, 3.082171], [8.135292, 7.335534, 4.300708], [5.921109, 5.758334, 13.978412], [9.10649, 8.877297, 12.697359], [7.395291, 6.805503, 11.795888], [7.470413, 9.964395, 10.730449], [5.795718, 7.867225, 9.686525], [7.45036, 5.734302, 8.686129], [7.443607, 8.932038, 7.556849], [5.857647, 6.790909, 6.646798], [8.951766, 9.978026, 5.408652], [8.594249, 2.953597, 15.085235], [9.896944, 1.012121, 16.389848], [9.928865, 4.183168, 17.238259], [8.260741, 2.132919, 18.368241], [6.603008, 0.016147, 19.419139], [9.909019, 3.121589, 1.047431], [8.243019, 1.082018, 2.152677], [8.277123, 4.203669, 3.013364], [9.612487, 2.207535, 4.346633], [7.743409, 0.423048, 14.017551], [0.824718, 3.653323, 12.747021], [9.100077, 1.58125, 11.837761], [9.126595, 4.727456, 10.769323], [7.468785, 2.619277, 9.721284], [9.10575, 0.513003, 8.662809], [9.123721, 3.662322, 7.579551], [7.492485, 1.559411, 6.652995], [0.518637, 4.822917, 5.390096], [0.073845, 8.475187, 15.183331], [1.620201, 6.316236, 16.311294], [1.661382, 9.375549, 17.262407], [0.007536, 7.347537, 18.341271], [8.261643, 5.233603, 19.372952], [1.635953, 8.338475, 1.027267], [9.939154, 6.275535, 2.120217], [0.018787, 9.411673, 3.006122], [1.37272, 7.416475, 4.326513], [9.271222, 5.780875, 13.936256], [2.433101, 8.884786, 12.751254], [0.922635, 6.780176, 11.756553], [0.867161, 9.963799, 10.728435], [9.109839, 7.856383, 9.701584], [0.850026, 5.736625, 8.691722], [0.865979, 8.906204, 7.579108], [9.123693, 6.816169, 6.712775], [2.331185, 9.96343, 5.429834]]}}, {"cell": "Σ5(310) tilt boundary with one Mg", "site": "in place of one Ta, 0.1 Å from site 3, 14 neighbours at 2.86–3.76 Å and the next at 4.45", "energy_from_the_grain_eV": -0.264, "k_mesh": [3, 3, 2], "energy_eV": -1065947.38832148, "stress_GPa": [[3.9233, -0.5126, 0.124], [-0.5126, 2.0145, -0.0268], [0.124, -0.0268, -0.4388]], "total_site_moment_bohr_magnetons": 0.0, "start_made_by": "relaxation in the learned potential PET-OMat", "start_angstrom": {"symbols": ["Ta", "Ta", "Ta", "Ta", "Ta", "Ta", "Ta", "Ta", "Ta", "Ta", "Ta", "Ta", "Ta", "Ta", "Ta", "Ta", "Ta", "Ta", "Ta", "Ta", "Ta", "Ta", "Ta", "Ta", "Ta", "Ta", "Ta", "Ta", "Ta", "Ta", "Ta", "Ta", "Ta", "Ta", "Ta", "Ta", "Ta", "Ta", "Ta", "Ta", "Ta", "Ta", "Ta", "Ta", "Ta", "Ta", "Ta", "Ta", "Ta", "Ta", "Ta", "Ta", "Ta", "Ta", "Ta", "Ta", "Ta", "Ta", "Ta", "Ta", "Ta", "Ta", "Ta", "Ta", "Ta", "Mg", "Ta", "Ta", "Ta", "Ta", "Ta", "Ta", "Ta", "Ta", "Ta", "Ta", "Ta", "Ta", "Ta", "Ta", "Ta", "Ta", "Ta", "Ta", "Ta", "Ta", "Ta", "Ta", "Ta", "Ta", "Ta", "Ta", "Ta", "Ta", "Ta", "Ta", "Ta", "Ta", "Ta", "Ta", "Ta", "Ta", "Ta", "Ta", "Ta", "Ta", "Ta", "Ta"], "cell": [[9.9156, 0.0, 0.0], [0.0, 10.45196, 0.0], [0.0, 0.0, 19.384134]], "positions": [[1.825114, 3.122956, 15.103705], [3.267884, 1.095035, 16.360877], [3.302375, 4.176105, 17.269693], [1.657584, 2.142351, 18.367215], [9.909681, 0.020107, 19.394443], [3.289671, 3.131192, 1.036521], [1.648706, 1.087732, 2.141934], [1.680475, 4.190682, 3.030716], [3.070229, 2.175485, 4.327149], [1.074613, 0.472435, 14.024419], [4.110174, 3.667081, 12.73453], [2.509642, 1.536886, 11.838187], [2.518737, 4.735001, 10.722066], [0.858764, 2.600129, 9.692639], [2.490396, 0.50155, 8.671312], [2.49764, 3.677041, 7.561238], [0.868937, 1.56432, 6.671328], [3.939355, 4.76054, 5.398016], [3.541357, 8.327216, 15.094144], [4.908456, 6.303552, 16.396319], [4.935006, 9.422623, 17.280366], [3.30122, 7.367624, 18.384565], [1.642227, 5.249595, 19.401862], [4.942684, 8.35625, 1.042405], [3.295245, 6.317305, 2.150027], [3.334468, 9.411607, 3.0361], [4.73564, 7.394425, 4.335419], [2.72436, 5.710563, 14.021361], [5.743267, 8.913587, 12.701018], [4.165846, 6.762948, 11.83489], [4.154513, 9.954936, 10.725953], [2.501514, 7.833431, 9.710883], [4.143144, 5.725158, 8.67459], [4.146344, 8.903849, 7.569871], [2.530346, 6.777251, 6.662246], [5.577068, 9.996217, 5.395943], [5.219984, 3.069456, 15.079225], [6.582417, 1.069879, 16.386678], [6.614502, 4.186808, 17.254955], [4.959018, 2.140802, 18.371147], [3.296817, 0.023748, 19.40127], [6.598326, 3.13103, 1.032244], [4.951878, 1.085978, 2.143765], [4.983862, 4.191015, 3.023735], [6.367876, 2.18022, 4.330554], [4.417182, 0.430279, 14.045078], [7.42681, 3.714355, 12.722255], [5.810991, 1.559498, 11.84517], [5.784401, 4.684786, 10.704004], [4.145171, 2.602001, 9.703684], [5.796617, 0.492549, 8.677733], [5.808457, 3.681262, 7.582184], [4.186079, 1.563603, 6.673875], [7.211481, 4.774056, 5.38255], [6.740654, 8.342221, 15.114169], [8.217662, 6.321665, 16.336111], [8.257025, 9.402923, 17.255828], [6.618063, 7.363341, 18.368313], [4.952119, 5.245238, 19.399899], [8.249004, 8.355656, 1.033829], [6.605941, 6.312808, 2.141579], [6.638085, 9.41543, 3.028979], [8.028883, 7.403525, 4.329764], [5.976585, 5.649216, 14.085395], [9.101758, 8.954292, 12.717195], [7.51538, 6.72467, 11.867747], [7.466037, 9.963818, 10.725257], [5.792272, 7.84867, 9.692658], [7.453484, 5.728009, 8.679098], [7.457624, 8.908296, 7.576388], [5.837379, 6.78721, 6.693723], [8.875565, 10.001386, 5.391822], [8.511891, 3.039683, 15.062462], [9.891544, 1.068456, 16.380524], [9.898589, 4.199143, 17.25431], [8.267325, 2.139345, 18.372716], [6.606085, 0.02234, 19.401604], [9.902425, 3.132656, 1.034215], [8.256225, 1.088879, 2.141247], [8.288723, 4.191054, 3.026465], [9.674892, 2.182813, 4.327236], [7.681133, 0.438739, 14.035155], [0.822439, 3.654289, 12.692558], [9.094093, 1.549724, 11.836133], [9.148287, 4.695317, 10.682592], [7.454771, 2.617341, 9.698857], [9.099381, 0.493831, 8.675683], [9.107354, 3.683503, 7.575302], [7.483592, 1.561775, 6.673214], [0.600154, 4.781639, 5.386921], [0.224566, 8.292607, 15.073877], [1.632531, 6.304595, 16.383175], [1.64843, 9.412176, 17.261046], [-0.009155, 7.364861, 18.362602], [8.25692, 5.247234, 19.39388], [1.637287, 8.358449, 1.03929], [9.910133, 6.312864, 2.142372], [0.02676, 9.421913, 3.025633], [1.394111, 7.417778, 4.335406], [9.477911, 5.594104, 14.108418], [2.457666, 8.875284, 12.722686], [0.834903, 6.777481, 11.831803], [0.857171, 9.957733, 10.730791], [9.151946, 7.85824, 9.664031], [0.848404, 5.725543, 8.668572], [0.852345, 8.903027, 7.558515], [9.128902, 6.786421, 6.685426], [2.271139, 10.005835, 5.399146]]}, "relaxed_by_dft_angstrom": {"symbols": ["Ta", "Ta", "Ta", "Ta", "Ta", "Ta", "Ta", "Ta", "Ta", "Ta", "Ta", "Ta", "Ta", "Ta", "Ta", "Ta", "Ta", "Ta", "Ta", "Ta", "Ta", "Ta", "Ta", "Ta", "Ta", "Ta", "Ta", "Ta", "Ta", "Ta", "Ta", "Ta", "Ta", "Ta", "Ta", "Ta", "Ta", "Ta", "Ta", "Ta", "Ta", "Ta", "Ta", "Ta", "Ta", "Ta", "Ta", "Ta", "Ta", "Ta", "Ta", "Ta", "Ta", "Ta", "Ta", "Ta", "Ta", "Ta", "Ta", "Ta", "Ta", "Ta", "Ta", "Ta", "Ta", "Mg", "Ta", "Ta", "Ta", "Ta", "Ta", "Ta", "Ta", "Ta", "Ta", "Ta", "Ta", "Ta", "Ta", "Ta", "Ta", "Ta", "Ta", "Ta", "Ta", "Ta", "Ta", "Ta", "Ta", "Ta", "Ta", "Ta", "Ta", "Ta", "Ta", "Ta", "Ta", "Ta", "Ta", "Ta", "Ta", "Ta", "Ta", "Ta", "Ta", "Ta", "Ta", "Ta"], "cell": [[9.9156, 0.0, 0.0], [0.0, 10.45196, 0.0], [0.0, 0.0, 19.384134]], "positions": [[1.738381, 3.152084, 15.126419], [3.232879, 1.07991, 16.315266], [3.310785, 4.145358, 17.254221], [1.654015, 2.125639, 18.348376], [9.902886, 0.000264, 19.388382], [3.290337, 3.11473, 1.023671], [1.67078, 1.044206, 2.123039], [1.658855, 4.194392, 2.987881], [2.983336, 2.212795, 4.324123], [1.087611, 0.464051, 14.024499], [4.103137, 3.699213, 12.767929], [2.537496, 1.547281, 11.853548], [2.536137, 4.752239, 10.733062], [0.871651, 2.611355, 9.693664], [2.507206, 0.515785, 8.6701], [2.535168, 3.674579, 7.583415], [0.849632, 1.603251, 6.707404], [3.95747, 4.74919, 5.417], [3.505601, 8.344001, 15.131689], [4.897649, 6.287333, 16.402386], [4.898608, 9.424916, 17.311805], [3.294767, 7.352266, 18.396661], [1.633776, 5.236239, 19.403959], [4.921631, 8.334606, 1.056923], [3.296172, 6.305736, 2.155145], [3.35628, 9.385701, 3.092648], [4.848042, 7.327436, 4.293495], [2.624574, 5.773486, 13.974729], [5.781732, 8.925814, 12.663468], [4.174347, 6.780702, 11.843914], [4.160941, 9.975631, 10.714605], [2.503966, 7.854316, 9.703351], [4.14611, 5.739246, 8.682309], [4.131019, 8.936962, 7.550643], [2.545555, 6.787506, 6.665119], [5.711118, 9.949732, 5.426809], [5.311075, 3.00492, 15.062076], [6.588472, 1.021942, 16.407594], [6.608228, 4.180985, 17.264326], [4.941625, 2.124246, 18.365837], [3.290079, 0.010477, 19.407536], [6.599142, 3.113053, 1.048005], [4.923581, 1.082476, 2.161651], [4.971684, 4.186704, 3.027275], [6.361538, 2.185946, 4.334356], [4.475531, 0.404932, 14.031208], [7.431397, 3.694166, 12.723141], [5.785835, 1.600303, 11.81727], [5.78415, 4.699064, 10.713228], [4.148946, 2.618871, 9.697976], [5.796253, 0.511504, 8.652908], [5.805513, 3.677132, 7.581923], [4.209294, 1.552175, 6.624134], [7.106247, 4.830648, 5.364146], [6.628839, 8.389456, 15.136419], [8.189816, 6.32641, 16.308651], [8.265648, 9.370108, 17.236262], [6.616174, 7.350428, 18.355693], [4.950204, 5.225387, 19.392724], [8.246203, 8.33972, 1.023054], [6.62835, 6.269774, 2.122188], [6.617381, 9.411634, 2.992126], [7.970113, 7.420116, 4.320459], [5.98904, 5.632596, 14.096792], [9.078999, 8.987009, 12.767429], [7.527324, 6.724711, 11.890282], [7.489663, 9.999725, 10.731304], [5.805588, 7.863396, 9.698446], [7.46159, 5.736583, 8.666305], [7.493344, 8.89607, 7.606595], [5.826621, 6.826341, 6.714438], [8.918316, 9.96863, 5.429019], [8.466945, 3.093713, 15.093701], [9.866481, 1.064663, 16.368543], [9.867561, 4.196381, 17.282584], [8.26328, 2.121316, 18.379035], [6.593131, 0.01162, 19.404741], [9.881141, 3.110167, 1.042228], [8.249919, 1.078419, 2.144678], [8.316434, 4.163669, 3.074879], [9.792821, 2.103008, 4.285519], [7.582914, 0.516082, 13.985796], [0.835521, 3.659936, 12.671596], [9.102518, 1.561896, 11.826129], [9.158939, 4.716181, 10.668802], [7.460048, 2.643452, 9.687052], [9.100975, 0.507564, 8.685678], [9.092893, 3.717353, 7.557509], [7.500825, 1.57418, 6.67305], [0.720059, 4.733676, 5.409599], [0.344448, 8.248603, 15.053621], [1.64308, 6.259242, 16.406509], [1.638134, 9.410915, 17.278341], [-0.02016, 7.350065, 18.359344], [8.251446, 5.234118, 19.393261], [1.638326, 8.339874, 1.05784], [9.882962, 6.307999, 2.151818], [0.007663, 9.42001, 3.025747], [1.378055, 7.42461, 4.342144], [9.529148, 5.597279, 14.09029], [2.484401, 8.889968, 12.72505], [0.824598, 6.821056, 11.831484], [0.860307, 9.977846, 10.745787], [9.151721, 7.859484, 9.669584], [0.850445, 5.735199, 8.650539], [0.862485, 8.898013, 7.57597], [9.156711, 6.785034, 6.643454], [2.141317, 10.072952, 5.379335]]}}, {"cell": "clean Σ5(210) tilt boundary", "k_mesh": [3, 5, 2], "energy_eV": -835308.8032134116, "stress_GPa": [[0.7953, 0.0157, -0.1755], [0.0157, 1.0416, 0.3076], [-0.1755, 0.3076, 0.9779]], "total_site_moment_bohr_magnetons": 0.0, "start_made_by": "relaxation in the learned potential PET-OMat", "start_angstrom": {"symbols": ["Ta", "Ta", "Ta", "Ta", "Ta", "Ta", "Ta", "Ta", "Ta", "Ta", "Ta", "Ta", "Ta", "Ta", "Ta", "Ta", "Ta", "Ta", "Ta", "Ta", "Ta", "Ta", "Ta", "Ta", "Ta", "Ta", "Ta", "Ta", "Ta", "Ta", "Ta", "Ta", "Ta", "Ta", "Ta", "Ta", "Ta", "Ta", "Ta", "Ta", "Ta", "Ta", "Ta", "Ta", "Ta", "Ta", "Ta", "Ta", "Ta", "Ta", "Ta", "Ta", "Ta", "Ta", "Ta", "Ta", "Ta", "Ta", "Ta", "Ta", "Ta", "Ta", "Ta", "Ta", "Ta", "Ta", "Ta", "Ta", "Ta", "Ta", "Ta", "Ta", "Ta", "Ta", "Ta", "Ta", "Ta", "Ta", "Ta", "Ta", "Ta", "Ta", "Ta", "Ta"], "cell": [[9.9156, 0.0, 0.0], [0.0, 7.390652, -0.0], [-0.110173, -1.354953, 21.16825]], "positions": [[2.331821, 5.720113, 16.46456], [0.707757, 3.437848, 17.27122], [2.367544, 1.198331, 17.72173], [0.707716, -0.966713, 18.577754], [2.358245, 4.180233, 19.387665], [0.709623, 1.94522, 20.054784], [2.362654, -0.242961, 20.779695], [0.817582, 6.259807, 0.418793], [2.470614, 4.071626, 1.143704], [0.821991, 1.836613, 1.810823], [2.47252, 6.983559, 2.620734], [0.812692, 4.818515, 3.476759], [2.47248, 2.578999, 3.927269], [0.848415, 0.296733, 4.733928], [2.388651, 2.924441, 15.149951], [0.732901, 0.554519, 15.19056], [2.448808, 5.698879, 13.828199], [0.764346, 3.420771, 13.027837], [2.407358, 1.151519, 12.613244], [0.765947, 6.351472, 11.695096], [2.420421, 4.150055, 10.894097], [0.759815, 1.866792, 10.304392], [2.41429, -0.334626, 9.503392], [0.772878, 4.865328, 8.585244], [2.41589, 2.596075, 8.170651], [0.731429, 0.317967, 7.370289], [2.447335, 5.462327, 6.007928], [0.791585, 3.092405, 6.048538], [5.637021, 5.720113, 16.46456], [4.012957, 3.437848, 17.27122], [5.672744, 1.198331, 17.72173], [4.012916, -0.966713, 18.577754], [5.663445, 4.180233, 19.387665], [4.014823, 1.94522, 20.054784], [5.667854, -0.242961, 20.779695], [4.122782, 6.259807, 0.418793], [5.775814, 4.071626, 1.143704], [4.127191, 1.836613, 1.810823], [5.77772, 6.983559, 2.620734], [4.117892, 4.818515, 3.476759], [5.77768, 2.578999, 3.927269], [4.153615, 0.296733, 4.733928], [5.693851, 2.924441, 15.149951], [4.038101, 0.554519, 15.19056], [5.754008, 5.698879, 13.828199], [4.069546, 3.420771, 13.027837], [5.712558, 1.151519, 12.613244], [4.071147, 6.351472, 11.695096], [5.725621, 4.150055, 10.894097], [4.065015, 1.866792, 10.304392], [5.71949, -0.334626, 9.503392], [4.078078, 4.865328, 8.585244], [5.72109, 2.596075, 8.170651], [4.036629, 0.317967, 7.370289], [5.752535, 5.462327, 6.007928], [4.096785, 3.092405, 6.048538], [8.942221, 5.720113, 16.46456], [7.318157, 3.437848, 17.27122], [8.977944, 1.198331, 17.72173], [7.318116, -0.966713, 18.577754], [8.968645, 4.180233, 19.387665], [7.320023, 1.94522, 20.054784], [8.973054, -0.242961, 20.779695], [7.427982, 6.259807, 0.418793], [9.081014, 4.071626, 1.143704], [7.432391, 1.836613, 1.810823], [9.08292, 6.983559, 2.620734], [7.423092, 4.818515, 3.476759], [9.08288, 2.578999, 3.927269], [7.458815, 0.296733, 4.733928], [8.999051, 2.924441, 15.149951], [7.343301, 0.554519, 15.19056], [9.059208, 5.698879, 13.828199], [7.374746, 3.420771, 13.027837], [9.017758, 1.151519, 12.613244], [7.376347, 6.351472, 11.695096], [9.030821, 4.150055, 10.894097], [7.370215, 1.866792, 10.304392], [9.02469, -0.334626, 9.503392], [7.383278, 4.865328, 8.585244], [9.02629, 2.596075, 8.170651], [7.341829, 0.317967, 7.370289], [9.057735, 5.462327, 6.007928], [7.401985, 3.092405, 6.048538]]}, "relaxed_by_dft_angstrom": {"symbols": ["Ta", "Ta", "Ta", "Ta", "Ta", "Ta", "Ta", "Ta", "Ta", "Ta", "Ta", "Ta", "Ta", "Ta", "Ta", "Ta", "Ta", "Ta", "Ta", "Ta", "Ta", "Ta", "Ta", "Ta", "Ta", "Ta", "Ta", "Ta", "Ta", "Ta", "Ta", "Ta", "Ta", "Ta", "Ta", "Ta", "Ta", "Ta", "Ta", "Ta", "Ta", "Ta", "Ta", "Ta", "Ta", "Ta", "Ta", "Ta", "Ta", "Ta", "Ta", "Ta", "Ta", "Ta", "Ta", "Ta", "Ta", "Ta", "Ta", "Ta", "Ta", "Ta", "Ta", "Ta", "Ta", "Ta", "Ta", "Ta", "Ta", "Ta", "Ta", "Ta", "Ta", "Ta", "Ta", "Ta", "Ta", "Ta", "Ta", "Ta", "Ta", "Ta", "Ta", "Ta"], "cell": [[9.9156, 0.0, 0.0], [0.0, 7.390652, 0.0], [-0.110173, -1.354953, 21.16825]], "positions": [[2.364726, 5.75536, 16.463257], [0.719216, 3.47511, 17.212908], [2.372584, 1.212873, 17.732911], [0.716067, -0.950375, 18.573926], [2.365039, 4.183487, 19.363281], [0.711628, 1.952813, 20.061091], [2.363083, -0.239271, 20.784407], [0.817154, 6.256117, 0.414081], [2.468608, 4.064034, 1.137398], [0.815198, 1.833359, 1.835207], [2.464169, 6.967221, 2.624562], [0.807653, 4.803973, 3.465577], [2.461021, 2.541736, 3.985581], [0.815511, 0.261486, 4.735232], [2.391079, 2.833322, 15.153283], [0.73687, 0.506057, 15.173899], [2.424393, 5.732761, 13.83112], [0.758031, 3.450797, 13.090516], [2.407962, 1.176406, 12.5863], [0.762352, 6.370511, 11.702015], [2.417459, 4.134384, 10.928939], [0.762777, 1.882463, 10.269549], [2.417885, -0.353665, 9.496474], [0.772275, 4.84044, 8.612188], [2.422205, 2.56605, 8.107973], [0.755844, 0.284086, 7.367368], [2.443366, 5.51079, 6.024589], [0.789157, 3.183525, 6.045205], [5.669926, 5.75536, 16.463257], [4.024416, 3.47511, 17.212908], [5.677784, 1.212873, 17.732911], [4.021267, -0.950375, 18.573926], [5.670239, 4.183487, 19.363281], [4.016828, 1.952813, 20.061091], [5.668283, -0.239271, 20.784407], [4.122354, 6.256117, 0.414081], [5.773808, 4.064034, 1.137398], [4.120398, 1.833359, 1.835207], [5.769369, 6.967221, 2.624562], [4.112853, 4.803973, 3.465577], [5.766221, 2.541736, 3.985581], [4.120711, 0.261486, 4.735232], [5.696279, 2.833322, 15.153283], [4.04207, 0.506057, 15.173899], [5.729593, 5.732761, 13.83112], [4.063231, 3.450797, 13.090516], [5.713162, 1.176406, 12.5863], [4.067552, 6.370511, 11.702015], [5.722659, 4.134384, 10.928939], [4.067977, 1.882463, 10.269549], [5.723085, -0.353665, 9.496474], [4.077475, 4.84044, 8.612188], [5.727405, 2.56605, 8.107973], [4.061044, 0.284086, 7.367368], [5.748566, 5.51079, 6.024589], [4.094357, 3.183525, 6.045205], [8.975126, 5.75536, 16.463257], [7.329616, 3.47511, 17.212908], [8.982984, 1.212873, 17.732911], [7.326467, -0.950375, 18.573926], [8.975439, 4.183487, 19.363281], [7.322028, 1.952813, 20.061091], [8.973483, -0.239271, 20.784407], [7.427554, 6.256117, 0.414081], [9.079008, 4.064034, 1.137398], [7.425598, 1.833359, 1.835207], [9.074569, 6.967221, 2.624562], [7.418053, 4.803973, 3.465577], [9.071421, 2.541736, 3.985581], [7.425911, 0.261486, 4.735232], [9.001479, 2.833322, 15.153283], [7.34727, 0.506057, 15.173899], [9.034793, 5.732761, 13.83112], [7.368431, 3.450797, 13.090516], [9.018362, 1.176406, 12.5863], [7.372752, 6.370511, 11.702015], [9.027859, 4.134384, 10.928939], [7.373177, 1.882463, 10.269549], [9.028285, -0.353665, 9.496474], [7.382675, 4.84044, 8.612188], [9.032605, 2.56605, 8.107973], [7.366244, 0.284086, 7.367368], [9.053766, 5.51079, 6.024589], [7.399557, 3.183525, 6.045205]]}}, {"cell": "Σ5(210) tilt boundary with one Mg", "site": "in place of one Ta, 0.1 Å from site 2, 12 neighbours at 2.78–3.28 Å and the next at 4.45", "energy_from_the_grain_eV": -0.449, "k_mesh": [3, 5, 2], "energy_eV": -827290.2167405369, "stress_GPa": [[0.7359, 0.0051, -0.1963], [0.0051, 0.9502, 0.3043], [-0.1963, 0.3043, 0.7902]], "total_site_moment_bohr_magnetons": 0.0, "start_made_by": "relaxation in the learned potential PET-OMat", "start_angstrom": {"symbols": ["Ta", "Ta", "Ta", "Ta", "Ta", "Ta", "Ta", "Ta", "Ta", "Ta", "Ta", "Ta", "Ta", "Ta", "Ta", "Ta", "Ta", "Ta", "Ta", "Ta", "Ta", "Ta", "Ta", "Ta", "Ta", "Ta", "Ta", "Mg", "Ta", "Ta", "Ta", "Ta", "Ta", "Ta", "Ta", "Ta", "Ta", "Ta", "Ta", "Ta", "Ta", "Ta", "Ta", "Ta", "Ta", "Ta", "Ta", "Ta", "Ta", "Ta", "Ta", "Ta", "Ta", "Ta", "Ta", "Ta", "Ta", "Ta", "Ta", "Ta", "Ta", "Ta", "Ta", "Ta", "Ta", "Ta", "Ta", "Ta", "Ta", "Ta", "Ta", "Ta", "Ta", "Ta", "Ta", "Ta", "Ta", "Ta", "Ta", "Ta", "Ta", "Ta", "Ta", "Ta"], "cell": [[9.9156, 0.0, 0.0], [0.0, 7.390652, 0.0], [-0.110173, -1.354953, 21.16825]], "positions": [[2.351874, 5.74705, 16.46415], [0.715138, 3.465852, 17.218378], [2.369878, 1.204082, 17.739968], [0.71019, -0.960829, 18.580446], [2.358945, 4.174651, 19.370081], [0.706492, 1.946619, 20.066028], [2.358421, -0.248071, 20.783398], [0.81061, 6.249442, 0.41433], [2.461622, 4.054651, 1.159294], [0.806991, 1.821187, 1.834049], [2.456437, 6.968019, 2.633799], [0.803904, 4.823341, 3.458985], [2.454572, 2.541104, 3.941744], [0.7991, 0.269325, 4.719845], [2.396643, 2.827401, 15.159803], [0.739912, 0.498868, 15.18277], [2.447593, 5.724302, 13.832916], [0.770362, 3.434522, 13.095965], [2.420415, 1.154594, 12.602196], [0.774735, 6.349337, 11.69992], [2.428686, 4.105761, 10.922748], [0.776736, 1.848172, 10.284059], [2.431118, -0.374972, 9.476992], [0.780187, 4.842363, 8.638106], [2.432749, 2.557227, 8.162962], [0.784907, 0.294109, 7.381573], [2.475277, 5.670386, 6.067986], [0.794059, 3.314055, 6.046826], [5.65803, 5.746259, 16.464966], [4.020772, 3.466434, 17.218886], [5.674933, 1.204926, 17.740203], [4.015473, -0.958506, 18.578024], [5.664118, 4.175511, 19.371039], [4.009648, 1.947301, 20.068356], [5.661767, -0.245594, 20.794232], [4.114724, 6.246295, 0.422487], [5.768126, 4.060065, 1.140321], [4.128847, 1.827105, 1.836836], [5.761352, 6.958525, 2.632155], [4.106673, 4.80135, 3.478082], [5.758738, 2.558001, 4.028255], [4.103904, 0.306229, 4.733443], [5.700487, 2.825613, 15.158893], [4.044864, 0.497013, 15.189409], [5.752642, 5.722381, 13.83211], [4.074722, 3.438538, 13.094261], [5.722223, 1.157229, 12.58848], [4.079376, 6.345157, 11.691728], [5.734629, 4.107783, 10.938988], [4.099098, 1.852973, 10.280843], [5.737022, -0.377606, 9.482874], [4.08585, 4.823165, 8.62074], [5.742787, 2.576282, 8.075793], [4.093813, 0.336741, 7.366799], [5.751085, 5.529055, 6.052465], [4.035434, 3.259542, 6.052747], [8.962818, 5.746471, 16.463881], [7.32528, 3.465807, 17.218903], [8.9804, 1.203575, 17.739642], [7.320777, -0.958941, 18.578238], [8.969014, 4.174248, 19.370241], [7.318449, 1.9471, 20.068687], [8.965577, -0.248543, 20.78319], [7.422767, 6.246165, 0.422843], [9.07459, 4.054653, 1.160475], [7.400888, 1.826565, 1.837072], [9.067405, 6.967518, 2.634618], [7.41748, 4.800265, 3.478836], [9.065695, 2.539474, 3.938732], [7.402022, 0.310594, 4.733546], [9.004397, 2.826712, 15.159766], [7.350237, 0.496714, 15.187766], [9.057792, 5.723251, 13.832929], [7.382083, 3.437999, 13.094048], [9.024185, 1.154553, 12.601402], [7.385489, 6.345206, 11.692029], [9.041626, 4.105649, 10.922518], [7.369011, 1.853263, 10.280558], [9.042655, -0.374948, 9.477629], [7.391102, 4.8225, 8.621064], [9.051023, 2.557437, 8.16107], [7.397022, 0.330489, 7.366887], [9.024841, 5.670671, 6.068051], [7.466088, 3.258457, 6.051058]]}, "relaxed_by_dft_angstrom": {"symbols": ["Ta", "Ta", "Ta", "Ta", "Ta", "Ta", "Ta", "Ta", "Ta", "Ta", "Ta", "Ta", "Ta", "Ta", "Ta", "Ta", "Ta", "Ta", "Ta", "Ta", "Ta", "Ta", "Ta", "Ta", "Ta", "Ta", "Ta", "Mg", "Ta", "Ta", "Ta", "Ta", "Ta", "Ta", "Ta", "Ta", "Ta", "Ta", "Ta", "Ta", "Ta", "Ta", "Ta", "Ta", "Ta", "Ta", "Ta", "Ta", "Ta", "Ta", "Ta", "Ta", "Ta", "Ta", "Ta", "Ta", "Ta", "Ta", "Ta", "Ta", "Ta", "Ta", "Ta", "Ta", "Ta", "Ta", "Ta", "Ta", "Ta", "Ta", "Ta", "Ta", "Ta", "Ta", "Ta", "Ta", "Ta", "Ta", "Ta", "Ta", "Ta", "Ta", "Ta", "Ta"], "cell": [[9.9156, 0.0, 0.0], [0.0, 7.390652, 0.0], [-0.110173, -1.354953, 21.16825]], "positions": [[2.367941, 5.750507, 16.470628], [0.720758, 3.470939, 17.218299], [2.373162, 1.203476, 17.736184], [0.71644, -0.96192, 18.585317], [2.364271, 4.173785, 19.37002], [0.711679, 1.948473, 20.064973], [2.363388, -0.245091, 20.783902], [0.817347, 6.261214, 0.407678], [2.466626, 4.056281, 1.153644], [0.814364, 1.822324, 1.834247], [2.46983, 6.97279, 2.622055], [0.807395, 4.8188, 3.448506], [2.47582, 2.552551, 3.929897], [0.812347, 0.253647, 4.720442], [2.391722, 2.82617, 15.161054], [0.741202, 0.493669, 15.145408], [2.421424, 5.714687, 13.839706], [0.761725, 3.431415, 13.095062], [2.417953, 1.162791, 12.593427], [0.766141, 6.368149, 11.721813], [2.419771, 4.119422, 10.932076], [0.769415, 1.865233, 10.275398], [2.430507, -0.359053, 9.505763], [0.776601, 4.848428, 8.643273], [2.440823, 2.572568, 8.176391], [0.77007, 0.272072, 7.391024], [2.470574, 5.615322, 6.046263], [0.792072, 3.25502, 6.049259], [5.669971, 5.741012, 16.472732], [4.025782, 3.465718, 17.217763], [5.679249, 1.203926, 17.733984], [4.020327, -0.959699, 18.579669], [5.670277, 4.177236, 19.364788], [4.014227, 1.949164, 20.066746], [5.668045, -0.244747, 20.792242], [4.119884, 6.249655, 0.418914], [5.77313, 4.064622, 1.139191], [4.143074, 1.823664, 1.829951], [5.768817, 6.956845, 2.623742], [4.119688, 4.798107, 3.46042], [5.763156, 2.54978, 4.032258], [4.107813, 0.302872, 4.739965], [5.699559, 2.821377, 15.163582], [4.044867, 0.497996, 15.168782], [5.730899, 5.727994, 13.841561], [4.067782, 3.437858, 13.100088], [5.717882, 1.166892, 12.585529], [4.07154, 6.355691, 11.707255], [5.72729, 4.126585, 10.944907], [4.097893, 1.866777, 10.284357], [5.729766, -0.370021, 9.498959], [4.08743, 4.826406, 8.636159], [5.735927, 2.573887, 8.079748], [4.067736, 0.33108, 7.371886], [5.749704, 5.523386, 6.04593], [4.035844, 3.243385, 6.057111], [8.971208, 5.750831, 16.470717], [7.331807, 3.465703, 17.218027], [8.985209, 1.202942, 17.735543], [7.328202, -0.960016, 18.57998], [8.976577, 4.173542, 19.370527], [7.32456, 1.94893, 20.066224], [8.97309, -0.245477, 20.783274], [7.429249, 6.249363, 0.418358], [9.079891, 4.056411, 1.154362], [7.400756, 1.823436, 1.829169], [9.067587, 6.973323, 2.621255], [7.411722, 4.797218, 3.461442], [9.055751, 2.552627, 3.925234], [7.430486, 0.306986, 4.738416], [9.006531, 2.82629, 15.160581], [7.352124, 0.497801, 15.164917], [9.03923, 5.712612, 13.839918], [7.37126, 3.437373, 13.098896], [9.018941, 1.16298, 12.592507], [7.377137, 6.35658, 11.707423], [9.034685, 4.119739, 10.932348], [7.356867, 1.867127, 10.283562], [9.028625, -0.359527, 9.504917], [7.380435, 4.826901, 8.636792], [9.026756, 2.572238, 8.171454], [7.390005, 0.327304, 7.370069], [9.02898, 5.615462, 6.051348], [7.462809, 3.243401, 6.05122]]}}, {"cell": "Σ5(210) tilt boundary with one Mg", "site": "in place of one Ta, 0.1 Å from site 3, with like sites only 2.63 Å apart, 12 neighbours at 2.73–3.33 Å and the next at 4.25", "energy_from_the_grain_eV": -0.403, "k_mesh": [3, 5, 2], "energy_eV": -827290.1682809882, "stress_GPa": [[0.6879, 0.0034, -0.2085], [0.0034, 1.1031, 0.2291], [-0.2085, 0.2291, 0.5677]], "total_site_moment_bohr_magnetons": 0.0, "start_made_by": "relaxation in the learned potential PET-OMat", "start_angstrom": {"symbols": ["Ta", "Ta", "Ta", "Ta", "Ta", "Ta", "Ta", "Ta", "Ta", "Ta", "Ta", "Ta", "Ta", "Ta", "Ta", "Ta", "Ta", "Ta", "Ta", "Ta", "Ta", "Ta", "Ta", "Ta", "Ta", "Ta", "Ta", "Ta", "Ta", "Ta", "Ta", "Ta", "Ta", "Ta", "Ta", "Ta", "Ta", "Ta", "Ta", "Ta", "Ta", "Ta", "Ta", "Ta", "Ta", "Ta", "Ta", "Ta", "Ta", "Ta", "Ta", "Ta", "Ta", "Ta", "Ta", "Ta", "Ta", "Ta", "Ta", "Ta", "Ta", "Ta", "Ta", "Ta", "Ta", "Ta", "Ta", "Ta", "Ta", "Mg", "Ta", "Ta", "Ta", "Ta", "Ta", "Ta", "Ta", "Ta", "Ta", "Ta", "Ta", "Ta", "Ta", "Ta"], "cell": [[9.9156, 0.0, 0.0], [0.0, 7.390652, 0.0], [-0.110173, -1.354953, 21.16825]], "positions": [[2.352448, 5.757639, 16.461532], [0.713824, 3.47964, 17.211461], [2.368071, 1.220353, 17.737393], [0.707083, -0.937664, 18.569195], [2.355914, 4.19139, 19.362388], [0.701687, 1.962144, 20.064548], [2.352502, -0.221966, 20.779741], [0.81991, 6.260468, 0.390683], [2.457733, 4.074381, 1.147393], [0.808106, 1.853152, 1.840122], [2.449994, 6.98123, 2.623713], [0.790676, 4.835674, 3.485601], [2.446527, 2.516107, 3.999954], [0.731266, 0.223888, 4.731097], [2.396698, 2.829604, 15.15863], [0.741362, 0.501977, 15.188752], [2.45174, 5.729431, 13.834642], [0.775177, 3.440383, 13.097278], [2.421802, 1.163529, 12.593102], [0.777856, 6.357626, 11.702226], [2.435168, 4.114035, 10.943244], [0.785677, 1.864724, 10.272923], [2.439101, -0.369403, 9.500064], [0.790526, 4.818115, 8.638075], [2.445671, 2.564673, 8.097596], [0.811949, 0.281283, 7.381872], [2.444201, 5.519838, 6.07223], [0.779668, 3.185671, 6.038804], [5.656534, 5.75662, 16.459884], [4.019635, 3.479244, 17.212149], [5.672771, 1.219314, 17.738333], [4.014638, -0.937715, 18.56947], [5.661158, 4.188993, 19.353562], [4.009152, 1.962205, 20.06465], [5.658518, -0.231373, 20.788681], [4.098394, 6.260811, 0.391257], [5.764441, 4.084772, 1.165842], [4.0978, 1.852827, 1.839207], [5.728441, 6.984597, 2.525102], [4.111483, 4.837055, 3.484986], [5.757334, 2.561722, 3.972069], [4.131107, 0.22429, 4.729399], [5.702238, 2.82674, 15.15744], [4.045553, 0.502122, 15.190337], [5.755417, 5.727251, 13.834158], [4.078675, 3.441131, 13.097622], [5.726512, 1.164514, 12.596222], [4.086796, 6.357672, 11.701886], [5.73957, 4.109854, 10.947919], [4.086314, 1.865452, 10.273342], [5.742404, -0.372158, 9.497734], [4.086233, 4.81954, 8.638939], [5.75062, 2.55743, 8.109311], [4.099289, 0.286745, 7.377398], [5.73509, 5.510648, 6.191355], [4.115002, 3.188301, 6.037722], [8.963518, 5.756684, 16.46004], [7.324519, 3.478469, 17.213019], [8.979087, 1.219432, 17.737812], [7.318559, -0.939267, 18.565375], [8.966934, 4.189076, 19.353249], [7.313284, 1.964823, 20.056403], [8.962865, -0.231624, 20.788529], [7.417356, 6.259755, 0.388803], [9.067849, 4.084367, 1.165889], [7.41205, 1.85965, 1.819797], [9.088655, 6.983236, 2.52484], [7.411859, 4.837431, 3.47369], [9.050498, 2.558144, 3.976637], [7.387984, 0.23385, 4.684072], [9.006281, 2.826705, 15.157209], [7.351245, 0.499012, 15.190184], [9.06383, 5.727052, 13.834257], [7.384595, 3.438572, 13.096871], [9.032531, 1.164296, 12.596202], [7.390155, 6.355362, 11.708064], [9.046459, 4.109627, 10.947947], [7.393934, 1.854759, 10.271227], [9.048675, -0.372192, 9.497864], [7.3971, 4.843273, 8.64786], [9.054925, 2.555533, 8.107547], [7.411139, 0.319116, 7.422325], [9.068488, 5.506394, 6.188555], [7.401578, 3.265156, 6.07393]]}, "relaxed_by_dft_angstrom": {"symbols": ["Ta", "Ta", "Ta", "Ta", "Ta", "Ta", "Ta", "Ta", "Ta", "Ta", "Ta", "Ta", "Ta", "Ta", "Ta", "Ta", "Ta", "Ta", "Ta", "Ta", "Ta", "Ta", "Ta", "Ta", "Ta", "Ta", "Ta", "Ta", "Ta", "Ta", "Ta", "Ta", "Ta", "Ta", "Ta", "Ta", "Ta", "Ta", "Ta", "Ta", "Ta", "Ta", "Ta", "Ta", "Ta", "Ta", "Ta", "Ta", "Ta", "Ta", "Ta", "Ta", "Ta", "Ta", "Ta", "Ta", "Ta", "Ta", "Ta", "Ta", "Ta", "Ta", "Ta", "Ta", "Ta", "Ta", "Ta", "Ta", "Ta", "Mg", "Ta", "Ta", "Ta", "Ta", "Ta", "Ta", "Ta", "Ta", "Ta", "Ta", "Ta", "Ta", "Ta", "Ta"], "cell": [[9.9156, 0.0, 0.0], [0.0, 7.390652, 0.0], [-0.110173, -1.354953, 21.16825]], "positions": [[2.37117, 5.743121, 16.462402], [0.723086, 3.458131, 17.219607], [2.376015, 1.19751, 17.727369], [0.719035, -0.967731, 18.576426], [2.367714, 4.162402, 19.369929], [0.711247, 1.932466, 20.063196], [2.364657, -0.25157, 20.788868], [0.835267, 6.231407, 0.396431], [2.469136, 4.039843, 1.150184], [0.82153, 1.822109, 1.834861], [2.464523, 6.949629, 2.637581], [0.807028, 4.80679, 3.47191], [2.458965, 2.516646, 3.998413], [0.76645, 0.233156, 4.744252], [2.394392, 2.835509, 15.161309], [0.740493, 0.510819, 15.173517], [2.416849, 5.737758, 13.837279], [0.75837, 3.461366, 13.105561], [2.411508, 1.193562, 12.588255], [0.76178, 6.39205, 11.713638], [2.418979, 4.153878, 10.947651], [0.770074, 1.903115, 10.278398], [2.423089, -0.328323, 9.510716], [0.779957, 4.861118, 8.634674], [2.429077, 2.593224, 8.112581], [0.758938, 0.304864, 7.388974], [2.443733, 5.510797, 6.039975], [0.773922, 3.162996, 6.042998], [5.674665, 5.74292, 16.463426], [4.030051, 3.458261, 17.219954], [5.680133, 1.194616, 17.731088], [4.024795, -0.967611, 18.576225], [5.672934, 4.166647, 19.362851], [4.021205, 1.932038, 20.063129], [5.665011, -0.257738, 20.789474], [4.107234, 6.231242, 0.396668], [5.778204, 4.044561, 1.151603], [4.114834, 1.822518, 1.83598], [5.731786, 6.936905, 2.533965], [4.113405, 4.807954, 3.472607], [5.7685, 2.552441, 3.962778], [4.163315, 0.236167, 4.742165], [5.702265, 2.838013, 15.160408], [4.046654, 0.510966, 15.174122], [5.723521, 5.738875, 13.834653], [4.063583, 3.461853, 13.105191], [5.716326, 1.190329, 12.592328], [4.070303, 6.392138, 11.712911], [5.721545, 4.153004, 10.951297], [4.070875, 1.903743, 10.278348], [5.731058, -0.321891, 9.502868], [4.074644, 4.861595, 8.63426], [5.728131, 2.626926, 8.137961], [4.0904, 0.306119, 7.385614], [5.732256, 5.504, 6.147736], [4.113973, 3.162833, 6.041084], [8.983029, 5.743206, 16.463893], [7.334392, 3.458352, 17.222931], [8.987367, 1.194609, 17.731089], [7.329361, -0.967006, 18.577771], [8.978726, 4.16714, 19.362644], [7.324195, 1.945228, 20.051189], [8.980163, -0.257753, 20.788787], [7.429099, 6.232024, 0.389497], [9.07701, 4.044042, 1.151443], [7.425809, 1.810085, 1.816538], [9.114025, 6.936155, 2.534895], [7.419368, 4.799435, 3.474796], [9.066641, 2.548671, 3.964183], [7.423428, 0.226248, 4.659742], [9.0011, 2.837494, 15.160484], [7.351174, 0.507692, 15.174733], [9.025536, 5.737983, 13.835365], [7.368874, 3.459113, 13.102418], [9.022452, 1.190294, 12.592113], [7.374137, 6.392433, 11.710195], [9.032615, 4.152787, 10.951613], [7.378967, 1.902405, 10.275137], [9.028902, -0.321705, 9.502337], [7.385974, 4.895283, 8.643513], [9.043735, 2.624498, 8.137821], [7.376953, 0.381029, 7.383065], [9.067, 5.502315, 6.147296], [7.400788, 3.235092, 6.075298]]}}, {"cell": "Σ5(210) tilt boundary with one Mg", "site": "in place of one Ta, 0.0 Å from site 1, 16 neighbours at 2.92–3.83 Å and the next at 4.87", "energy_from_the_grain_eV": -0.264, "k_mesh": [3, 5, 2], "energy_eV": -827290.0294112395, "stress_GPa": [[0.703, -0.002, -0.2103], [-0.002, 0.84, 0.338], [-0.2103, 0.338, 0.5916]], "total_site_moment_bohr_magnetons": 0.0, "start_made_by": "relaxation in the learned potential PET-OMat", "start_angstrom": {"symbols": ["Ta", "Ta", "Ta", "Ta", "Ta", "Ta", "Ta", "Ta", "Ta", "Ta", "Ta", "Ta", "Ta", "Ta", "Ta", "Ta", "Ta", "Ta", "Ta", "Ta", "Ta", "Ta", "Ta", "Ta", "Ta", "Ta", "Ta", "Ta", "Ta", "Ta", "Ta", "Ta", "Ta", "Ta", "Ta", "Ta", "Ta", "Ta", "Ta", "Ta", "Ta", "Ta", "Ta", "Mg", "Ta", "Ta", "Ta", "Ta", "Ta", "Ta", "Ta", "Ta", "Ta", "Ta", "Ta", "Ta", "Ta", "Ta", "Ta", "Ta", "Ta", "Ta", "Ta", "Ta", "Ta", "Ta", "Ta", "Ta", "Ta", "Ta", "Ta", "Ta", "Ta", "Ta", "Ta", "Ta", "Ta", "Ta", "Ta", "Ta", "Ta", "Ta", "Ta", "Ta"], "cell": [[9.9156, 0.0, 0.0], [0.0, 7.390652, 0.0], [-0.110173, -1.354953, 21.16825]], "positions": [[2.379444, 5.746479, 16.491616], [0.715855, 3.475765, 17.213763], [2.379177, 1.219374, 17.778839], [0.722677, -0.953563, 18.583647], [2.366305, 4.171944, 19.367897], [0.714085, 1.952316, 20.075762], [2.359904, -0.241224, 20.800072], [0.819905, 6.251262, 0.423502], [2.470572, 4.062057, 1.151846], [0.815471, 1.828273, 1.846342], [2.462562, 6.963658, 2.633635], [0.807731, 4.802328, 3.473099], [2.459171, 2.539099, 3.99395], [0.805724, 0.262535, 4.738183], [2.360255, 2.881437, 15.157435], [0.76963, 0.484745, 15.154368], [2.416388, 5.727412, 13.812396], [0.746469, 3.450729, 13.095386], [2.416413, 1.192403, 12.544767], [0.764467, 6.377289, 11.705662], [2.411984, 4.128857, 10.936928], [0.764926, 1.888062, 10.261769], [2.416114, -0.350724, 9.486979], [0.771727, 4.840762, 8.617274], [2.426679, 2.573397, 8.101772], [0.767354, 0.28901, 7.368567], [2.443634, 5.517617, 6.037444], [0.788934, 3.193, 6.048479], [5.691421, 5.739203, 16.498727], [4.031699, 3.493162, 17.218706], [5.679102, 1.221662, 17.787105], [4.025742, -0.960593, 18.629174], [5.679605, 4.17255, 19.369877], [4.020354, 1.948097, 20.08152], [5.676497, -0.240912, 20.801008], [4.124409, 6.251764, 0.427394], [5.775934, 4.062363, 1.152592], [4.119847, 1.82847, 1.85063], [5.768916, 6.963761, 2.633975], [4.113603, 4.803003, 3.473123], [5.764995, 2.539633, 3.994385], [4.111159, 0.263421, 4.737242], [5.732369, 2.881579, 15.162883], [4.047694, 0.488803, 15.169549], [5.717964, 5.734954, 13.818945], [4.061568, 3.476005, 13.094608], [5.70968, 1.190058, 12.551929], [4.067405, 6.367866, 11.664542], [5.726968, 4.128504, 10.938439], [4.070801, 1.884656, 10.259133], [5.730916, -0.350489, 9.488211], [4.078668, 4.8431, 8.616788], [5.732678, 2.5731, 8.10262], [4.074988, 0.290537, 7.364393], [5.750484, 5.516794, 6.035542], [4.095555, 3.194693, 6.049231], [8.985108, 5.765228, 16.465578], [7.349114, 3.469821, 17.218803], [8.98959, 1.207245, 17.744595], [7.331339, -0.951942, 18.584278], [8.981409, 4.181004, 19.373672], [7.328361, 1.953354, 20.078698], [8.976226, -0.244975, 20.793372], [7.429732, 6.251185, 0.424781], [9.081571, 4.061442, 1.148185], [7.424794, 1.828367, 1.846633], [9.073641, 6.96365, 2.632405], [7.419511, 4.802505, 3.473277], [9.069922, 2.538658, 3.992121], [7.416315, 0.26272, 4.738617], [9.005363, 2.78227, 15.158579], [7.325126, 0.486005, 15.176106], [9.031389, 5.742698, 13.837591], [7.376444, 3.457318, 13.1014], [9.016967, 1.178523, 12.579539], [7.370355, 6.375678, 11.705514], [9.026447, 4.137907, 10.934838], [7.375127, 1.887863, 10.26378], [9.031386, -0.352412, 9.498263], [7.384649, 4.841178, 8.617983], [9.036953, 2.570674, 8.106554], [7.380525, 0.288293, 7.369227], [9.054679, 5.516483, 6.031193], [7.402787, 3.192437, 6.049188]]}, "relaxed_by_dft_angstrom": {"symbols": ["Ta", "Ta", "Ta", "Ta", "Ta", "Ta", "Ta", "Ta", "Ta", "Ta", "Ta", "Ta", "Ta", "Ta", "Ta", "Ta", "Ta", "Ta", "Ta", "Ta", "Ta", "Ta", "Ta", "Ta", "Ta", "Ta", "Ta", "Ta", "Ta", "Ta", "Ta", "Ta", "Ta", "Ta", "Ta", "Ta", "Ta", "Ta", "Ta", "Ta", "Ta", "Ta", "Ta", "Mg", "Ta", "Ta", "Ta", "Ta", "Ta", "Ta", "Ta", "Ta", "Ta", "Ta", "Ta", "Ta", "Ta", "Ta", "Ta", "Ta", "Ta", "Ta", "Ta", "Ta", "Ta", "Ta", "Ta", "Ta", "Ta", "Ta", "Ta", "Ta", "Ta", "Ta", "Ta", "Ta", "Ta", "Ta", "Ta", "Ta", "Ta", "Ta", "Ta", "Ta"], "cell": [[9.9156, 0.0, 0.0], [0.0, 7.390652, 0.0], [-0.110173, -1.354953, 21.16825]], "positions": [[2.385479, 5.760932, 16.488878], [0.720993, 3.468032, 17.229971], [2.37852, 1.214007, 17.756071], [0.721778, -0.960053, 18.584743], [2.362813, 4.166251, 19.382053], [0.712064, 1.94089, 20.068232], [2.358252, -0.2474, 20.803937], [0.817417, 6.244836, 0.423794], [2.468963, 4.05825, 1.150752], [0.818037, 1.828452, 1.84251], [2.463518, 6.966255, 2.630988], [0.808163, 4.805422, 3.479104], [2.462317, 2.543108, 3.991692], [0.812114, 0.265685, 4.739489], [2.388057, 2.919862, 15.164326], [0.780283, 0.522938, 15.151987], [2.425771, 5.745042, 13.813331], [0.755155, 3.446806, 13.08841], [2.414876, 1.187264, 12.56276], [0.763926, 6.371806, 11.701247], [2.413028, 4.123612, 10.930324], [0.761339, 1.878219, 10.266916], [2.414335, -0.356001, 9.480171], [0.769752, 4.834524, 8.620992], [2.424245, 2.572514, 8.106319], [0.766596, 0.287537, 7.369285], [2.442417, 5.511847, 6.05029], [0.788594, 3.182073, 6.046156], [5.665655, 5.754977, 16.490983], [4.028786, 3.485783, 17.260452], [5.679914, 1.213882, 17.759279], [4.02502, -0.972971, 18.634625], [5.680857, 4.166378, 19.38243], [4.020558, 1.941324, 20.074652], [5.679418, -0.247166, 20.804108], [4.125066, 6.246047, 0.429641], [5.778882, 4.058559, 1.151121], [4.122422, 1.828745, 1.844673], [5.77324, 6.966517, 2.630822], [4.114567, 4.807546, 3.477059], [5.765761, 2.542717, 3.991873], [4.119869, 0.263048, 4.736969], [5.703705, 2.918917, 15.165755], [4.045851, 0.510769, 15.159425], [5.708502, 5.749696, 13.815796], [4.062825, 3.46707, 13.066804], [5.709905, 1.187678, 12.566649], [4.067825, 6.357926, 11.654402], [5.726697, 4.123487, 10.931066], [4.070586, 1.878077, 10.260361], [5.733088, -0.356719, 9.480341], [4.078733, 4.836988, 8.616692], [5.733645, 2.572667, 8.107333], [4.072539, 0.296271, 7.36279], [5.750586, 5.511985, 6.052493], [4.096404, 3.187591, 6.04957], [8.97918, 5.764006, 16.463884], [7.339525, 3.464275, 17.232052], [8.988367, 1.20146, 17.73588], [7.329289, -0.960207, 18.585278], [8.980043, 4.172091, 19.36973], [7.329513, 1.941068, 20.068382], [8.977014, -0.249706, 20.7863], [7.433102, 6.245102, 0.424084], [9.081751, 4.057033, 1.149542], [7.426693, 1.828513, 1.842326], [9.076385, 6.965975, 2.629705], [7.41981, 4.805727, 3.479364], [9.071511, 2.542811, 3.989157], [7.428256, 0.26512, 4.739256], [9.004352, 2.844182, 15.158427], [7.311648, 0.522177, 15.154955], [9.029803, 5.746725, 13.838665], [7.36822, 3.45076, 13.091107], [9.018321, 1.181386, 12.585921], [7.370057, 6.372131, 11.702937], [9.02706, 4.129504, 10.944117], [7.379614, 1.878109, 10.267177], [9.031002, -0.358152, 9.499743], [7.388217, 4.834172, 8.621442], [9.036675, 2.568611, 8.106534], [7.376515, 0.288842, 7.368849], [9.054189, 5.508842, 6.053954], [7.403589, 3.182166, 6.046762]]}}], "run_times": ["r²SCAN equation of state in the DFT code (1 atoms): 13 s on 16 vCPUs (Intel Xeon).", "vibrations with the learned potential PET-OMat (128 atoms): 99 s on 16 vCPUs (AMD EPYC).", "search for sites, and vibrations, with the learned potential PET-OMat, 4 runs (80 to 128 atoms): 118 to 221 s each on 16 vCPUs (AMD EPYC).", "r²SCAN relaxation, 13 runs (80 to 128 atoms): 41 to 1,319 s each on 16 vCPUs (AMD EPYC, Intel Xeon).", "search for the boundary's structure with the learned potential PET-OMat, 3 runs (80 to 108 atoms): 35 to 61 s each on 16 vCPUs (AMD EPYC)."]}